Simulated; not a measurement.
{"material": "Ga in Ir at 400 K", "family": "solutes at the grain boundaries of liners, plugs and other chip metals", "design": {"metal": "Ir", "solute": "Ga", "kelvin": 400}, "subject": "A solute's segregation to high-angle grain boundaries of a metal", "method": "The DFT code: r²SCAN with PAW at 420 eV and Gaussian smearing of 0.2 eV, extrapolated to none, with spin where the host is Co, and a starting spin on solutes that may keep one. One solute lies in a crystal of 96 to 128 atoms, or at one of three high-angle boundaries in a periodic bicrystal of 80 to 112. The learned potential PET-OMat (or PET-MAD, for Ti, and for O and F in Co, Mo and W) picks up to four sites at each, and DFT relaxes them. The boundaries' widths, the harmonic vibrations and the thermal expansion come from such a potential. White and Coghlan's isotherm combines the sites. Each energy is corrected, from DFT's stress, for the strain that the cell would release if the grain could swell or the boundary widen. The boundary's stiffness is the potential's.", "check_against_measurements": {"summary": "No usable free energy of one solute was found measured in any of these metals, so the checks are on others. On fourteen pairs in Cu, Ni, Al, Pt and Nb, the change between two solutes was 0.28 eV off, against 0.46 for predicting no change, and on ten in Fe it was 0.55 against 0.35, mostly since P and S were 1.1 and 0.7 eV too strong, with nearly every large change in the right direction. The measured values were about 0.6 of ours, so the error grows with the strength. Four pairs in hcp metals were checked, which is too few for a verdict. Ca and Y in Mg (−0.37 and −0.25 eV) were near the −0.32 and −0.27 that we derived from single boundaries' profiles (Mouhib 2024, whose own value from the peak is about −0.16, and Robson 2016). Co and Cr in Zr were too strong by 1.2 and 0.5 eV, against tracer diffusion's −0.07 and 0 (Corvalán Moya 2007), and the cause is unchecked. In an as-grown Ru film, which needn't be at equilibrium, one impurity that segregates in our calculation wasn't enriched at the boundaries (Wang and co-workers). Nothing checks the deepest site or the added volume, and the clean boundaries' energies, which the reports print, failed a check against hot metals, by threefold in W and Mo.", "properties": {"free energy of segregation to the boundaries": {"bar": "unchecked", "least_change_taken_as_resolved": "0.7 eV"}}, "failed": {"a clean boundary's energy": "an error in a change of 0.60 in the logarithm, against a bar of 0.30 and 0.50 for predicting no change"}}, "limits": "Three ordered boundaries stand for a polycrystal's. The sites fill independently, so solutes neither attract nor repel one another, beyond their own images 5 to 10 Å away. Whether the solute would dissolve or precipitate isn't tested. A site is set aside if the boundary rebuilds around it and stays so without the solute. In the small cell one grain can slide about 1 Å towards a solute. Such sites are kept, and their number is rough. A solute with no preference comes out near −0.05 eV, since the sites that are counted can make several monolayers. The boundaries in Ti, hcp Co and Au include twins or other boundaries of low energy, since some that are more general rebuild in the potential. r²SCAN in the DFT code gives hcp Co a fault of −75 mJ/m², against a measured 27 (Korner 1983), and magnetises Pd, which is held nonmagnetic here. The causes are unchecked. A solute with spin starts from one state in each cell, and no lower one is sought. In test cells of non-magnetic metals, of which only Cu's had a grain boundary, other starts lowered none by more than 0.13 eV, except Co in Au (0.7 eV). At the twist boundaries of Ti and hcp Co, the k-mesh lacks some of the cell's symmetry along its long axis, which the DFT code may warn of. The effect wasn't measured.", "values": [{"property": "volume that one dissolved atom adds", "value": -0.051, "unit": "Å³"}, {"property": "free energy of segregation to the boundaries", "value": -0.53, "unit": "eV"}, {"property": "segregation energy at the deepest site that was calculated", "value": -0.813, "unit": "eV"}], "free_energy_of_segregation_eV_by_kelvin": {"400": -0.53, "500": -0.513, "600": -0.497, "700": -0.481, "800": -0.466, "900": -0.452}, "report": "Ir is fcc here, with a = 3.844 Å and a bulk modulus of 377 GPa.\nIn the grain, Ga (in place of one Ir, 12 neighbours at 2.72 Å and the next at 3.83) changes the volume by -0.05 Å³, or -0% of one Ir atom's. The learned potential PET-OMat relaxed that cell, and r²SCAN relaxed it further.\nThe energy to move one Ga from the grain to each site, without vibrations, so that a negative one attracts it. The learned potential PET-OMat picked and first relaxed these sites, and r²SCAN in the DFT code relaxed them further wherever its forces asked for that. A site's number names a place in that clean boundary, and is the same for every solute in this metal. Its count can take in other sites that are nearly alike.\n  Σ5(210) tilt, clean 1.67 J/m² at 0 K:\n    -0.81 eV, counted as 6.1 sites/nm² (in place of one Ir, 0.2 Å from site 2, 10 neighbours at 2.39–2.99 Å and the next at 3.66)\n    -0.70 eV, counted as 6.1 sites/nm² (in place of one Ir, 0.1 Å from site 1, 10 neighbours at 2.40–3.03 Å and the next at 3.63)\n    -0.19 eV, counted as 6.1 sites/nm² (in place of one Ir, 0.1 Å from site 3, 12 neighbours at 2.75–2.95 Å and the next at 3.84)\n  Σ9(221) tilt, clean 1.33 J/m² at 0 K:\n    -0.31 eV, counted as 9.0 sites/nm² (in place of one Ir, 0.1 Å from site 2, with like sites only 2.72 Å apart, 10 neighbours at 2.52–2.82 Å and the next at 3.32)\n    -0.13 eV, counted as 9.0 sites/nm² (in place of one Ir, 0.1 Å from site 6, with like sites only 2.70 Å apart, 12 neighbours at 2.63–2.78 Å and the next at 3.77)\n    -0.12 eV, counted as 9.0 sites/nm² (in place of one Ir, 0.1 Å from site 4, with like sites only 2.72 Å apart, 11 neighbours at 2.64–2.85 Å and the next at 3.71)\n  Σ5(100) twist, clean 1.35 J/m² at 0 K:\n    -0.49 eV, counted as 21.7 sites/nm² (in place of one Ir, 0.0 Å from site 1, with like sites only 2.50 Å apart, 10 neighbours at 2.46–2.79 Å and the next at 3.47)\n    -0.27 eV, counted as 5.4 sites/nm² (in place of one Ir, 0.0 Å from site 2, 12 neighbours at 2.77–2.89 Å and the next at 3.84)\n    -0.10 eV, counted as 21.7 sites/nm² (in place of one Ir, 0.0 Å from site 3, with like sites only 2.70 Å apart, 12 neighbours at 2.63–2.86 Å and the next at 3.76)\nTo the three boundaries together, at 400 K and a quarter of a monolayer, the free energy of segregation is -0.53 eV. It would be -0.59 without the vibrations and thermal expansion, which are the learned potential's, on the structures that it relaxed.", "cells": [{"cell": "clean grain", "k_mesh": [6, 6, 6], "energy_eV": -1290461.7079003535, "stress_GPa": [[-0.1337, -0.0, -0.0], [-0.0, -0.1337, 0.0], [-0.0, 0.0, -0.1337]], "total_site_moment_bohr_magnetons": 0.0, "start_made_by": "the ideal lattice", "start_angstrom": {"symbols": ["Ir", "Ir", "Ir", "Ir", "Ir", "Ir", "Ir", "Ir", "Ir", "Ir", "Ir", "Ir", "Ir", "Ir", "Ir", "Ir", "Ir", "Ir", "Ir", "Ir", "Ir", "Ir", "Ir", "Ir", "Ir", "Ir", "Ir", "Ir", "Ir", "Ir", "Ir", "Ir", "Ir", "Ir", "Ir", "Ir", "Ir", "Ir", "Ir", "Ir", "Ir", "Ir", "Ir", "Ir", "Ir", "Ir", "Ir", "Ir", "Ir", "Ir", "Ir", "Ir", "Ir", "Ir", "Ir", "Ir", "Ir", "Ir", "Ir", "Ir", "Ir", "Ir", "Ir", "Ir", "Ir", "Ir", "Ir", "Ir", "Ir", "Ir", "Ir", "Ir", "Ir", "Ir", "Ir", "Ir", "Ir", "Ir", "Ir", "Ir", "Ir", "Ir", "Ir", "Ir", "Ir", "Ir", "Ir", "Ir", "Ir", "Ir", "Ir", "Ir", "Ir", "Ir", "Ir", "Ir", "Ir", "Ir", "Ir", "Ir", "Ir", "Ir", "Ir", "Ir", "Ir", "Ir", "Ir", "Ir"], "cell": [[11.5329, 0.0, 0.0], [0.0, 11.5329, 0.0], [0.0, 0.0, 11.5329]], "positions": [[0.0, 0.0, 0.0], [0.0, 1.92215, 1.92215], [1.92215, 0.0, 1.92215], [1.92215, 1.92215, 0.0], [0.0, 0.0, 3.8443], [0.0, 1.92215, 5.76645], [1.92215, 0.0, 5.76645], [1.92215, 1.92215, 3.8443], [0.0, 0.0, 7.6886], [0.0, 1.92215, 9.61075], [1.92215, 0.0, 9.61075], [1.92215, 1.92215, 7.6886], [0.0, 3.8443, 0.0], [0.0, 5.76645, 1.92215], [1.92215, 3.8443, 1.92215], [1.92215, 5.76645, 0.0], [0.0, 3.8443, 3.8443], [0.0, 5.76645, 5.76645], [1.92215, 3.8443, 5.76645], [1.92215, 5.76645, 3.8443], [0.0, 3.8443, 7.6886], [0.0, 5.76645, 9.61075], [1.92215, 3.8443, 9.61075], [1.92215, 5.76645, 7.6886], [0.0, 7.6886, 0.0], [0.0, 9.61075, 1.92215], [1.92215, 7.6886, 1.92215], [1.92215, 9.61075, 0.0], [0.0, 7.6886, 3.8443], [0.0, 9.61075, 5.76645], [1.92215, 7.6886, 5.76645], [1.92215, 9.61075, 3.8443], [0.0, 7.6886, 7.6886], [0.0, 9.61075, 9.61075], [1.92215, 7.6886, 9.61075], [1.92215, 9.61075, 7.6886], [3.8443, 0.0, 0.0], [3.8443, 1.92215, 1.92215], [5.76645, 0.0, 1.92215], [5.76645, 1.92215, 0.0], [3.8443, 0.0, 3.8443], [3.8443, 1.92215, 5.76645], [5.76645, 0.0, 5.76645], [5.76645, 1.92215, 3.8443], [3.8443, 0.0, 7.6886], [3.8443, 1.92215, 9.61075], [5.76645, 0.0, 9.61075], [5.76645, 1.92215, 7.6886], [3.8443, 3.8443, 0.0], [3.8443, 5.76645, 1.92215], [5.76645, 3.8443, 1.92215], [5.76645, 5.76645, 0.0], [3.8443, 3.8443, 3.8443], [3.8443, 5.76645, 5.76645], [5.76645, 3.8443, 5.76645], [5.76645, 5.76645, 3.8443], [3.8443, 3.8443, 7.6886], [3.8443, 5.76645, 9.61075], [5.76645, 3.8443, 9.61075], [5.76645, 5.76645, 7.6886], [3.8443, 7.6886, 0.0], [3.8443, 9.61075, 1.92215], [5.76645, 7.6886, 1.92215], [5.76645, 9.61075, 0.0], [3.8443, 7.6886, 3.8443], [3.8443, 9.61075, 5.76645], [5.76645, 7.6886, 5.76645], [5.76645, 9.61075, 3.8443], [3.8443, 7.6886, 7.6886], [3.8443, 9.61075, 9.61075], [5.76645, 7.6886, 9.61075], [5.76645, 9.61075, 7.6886], [7.6886, 0.0, 0.0], [7.6886, 1.92215, 1.92215], [9.61075, 0.0, 1.92215], [9.61075, 1.92215, 0.0], [7.6886, 0.0, 3.8443], [7.6886, 1.92215, 5.76645], [9.61075, 0.0, 5.76645], [9.61075, 1.92215, 3.8443], [7.6886, 0.0, 7.6886], [7.6886, 1.92215, 9.61075], [9.61075, 0.0, 9.61075], [9.61075, 1.92215, 7.6886], [7.6886, 3.8443, 0.0], [7.6886, 5.76645, 1.92215], [9.61075, 3.8443, 1.92215], [9.61075, 5.76645, 0.0], [7.6886, 3.8443, 3.8443], [7.6886, 5.76645, 5.76645], [9.61075, 3.8443, 5.76645], [9.61075, 5.76645, 3.8443], [7.6886, 3.8443, 7.6886], [7.6886, 5.76645, 9.61075], [9.61075, 3.8443, 9.61075], [9.61075, 5.76645, 7.6886], [7.6886, 7.6886, 0.0], [7.6886, 9.61075, 1.92215], [9.61075, 7.6886, 1.92215], [9.61075, 9.61075, 0.0], [7.6886, 7.6886, 3.8443], [7.6886, 9.61075, 5.76645], [9.61075, 7.6886, 5.76645], [9.61075, 9.61075, 3.8443], [7.6886, 7.6886, 7.6886], [7.6886, 9.61075, 9.61075], [9.61075, 7.6886, 9.61075], [9.61075, 9.61075, 7.6886]]}, "relaxed_by_dft_angstrom": {"symbols": ["Ir", "Ir", "Ir", "Ir", "Ir", "Ir", "Ir", "Ir", "Ir", "Ir", "Ir", "Ir", "Ir", "Ir", "Ir", "Ir", "Ir", "Ir", "Ir", "Ir", "Ir", "Ir", "Ir", "Ir", "Ir", "Ir", "Ir", "Ir", "Ir", "Ir", "Ir", "Ir", "Ir", "Ir", "Ir", "Ir", "Ir", "Ir", "Ir", "Ir", "Ir", "Ir", "Ir", "Ir", "Ir", "Ir", "Ir", "Ir", "Ir", "Ir", "Ir", "Ir", "Ir", "Ir", "Ir", "Ir", "Ir", "Ir", "Ir", "Ir", "Ir", "Ir", "Ir", "Ir", "Ir", "Ir", "Ir", "Ir", "Ir", "Ir", "Ir", "Ir", "Ir", "Ir", "Ir", "Ir", "Ir", "Ir", "Ir", "Ir", "Ir", "Ir", "Ir", "Ir", "Ir", "Ir", "Ir", "Ir", "Ir", "Ir", "Ir", "Ir", "Ir", "Ir", "Ir", "Ir", "Ir", "Ir", "Ir", "Ir", "Ir", "Ir", "Ir", "Ir", "Ir", "Ir", "Ir", "Ir"], "cell": [[11.5329, 0.0, 0.0], [0.0, 11.5329, 0.0], [0.0, 0.0, 11.5329]], "positions": [[-0.0, -0.0, -0.0], [-0.0, 1.92215, 1.92215], [1.92215, -0.0, 1.92215], [1.92215, 1.92215, -0.0], [-0.0, -0.0, 3.8443], [-0.0, 1.92215, 5.76645], [1.92215, -0.0, 5.76645], [1.92215, 1.92215, 3.8443], [-0.0, -0.0, 7.6886], [-0.0, 1.92215, 9.61075], [1.92215, -0.0, 9.61075], [1.92215, 1.92215, 7.6886], [-0.0, 3.8443, -0.0], [-0.0, 5.76645, 1.92215], [1.92215, 3.8443, 1.92215], [1.92215, 5.76645, -0.0], [-0.0, 3.8443, 3.8443], [-0.0, 5.76645, 5.76645], [1.92215, 3.8443, 5.76645], [1.92215, 5.76645, 3.8443], [-0.0, 3.8443, 7.6886], [-0.0, 5.76645, 9.61075], [1.92215, 3.8443, 9.61075], [1.92215, 5.76645, 7.6886], [-0.0, 7.6886, -0.0], [-0.0, 9.61075, 1.92215], [1.92215, 7.6886, 1.92215], [1.92215, 9.61075, -0.0], [-0.0, 7.6886, 3.8443], [-0.0, 9.61075, 5.76645], [1.92215, 7.6886, 5.76645], [1.92215, 9.61075, 3.8443], [-0.0, 7.6886, 7.6886], [-0.0, 9.61075, 9.61075], [1.92215, 7.6886, 9.61075], [1.92215, 9.61075, 7.6886], [3.8443, -0.0, -0.0], [3.8443, 1.92215, 1.92215], [5.76645, -0.0, 1.92215], [5.76645, 1.92215, -0.0], [3.8443, -0.0, 3.8443], [3.8443, 1.92215, 5.76645], [5.76645, -0.0, 5.76645], [5.76645, 1.92215, 3.8443], [3.8443, -0.0, 7.6886], [3.8443, 1.92215, 9.61075], [5.76645, -0.0, 9.61075], [5.76645, 1.92215, 7.6886], [3.8443, 3.8443, -0.0], [3.8443, 5.76645, 1.92215], [5.76645, 3.8443, 1.92215], [5.76645, 5.76645, -0.0], [3.8443, 3.8443, 3.8443], [3.8443, 5.76645, 5.76645], [5.76645, 3.8443, 5.76645], [5.76645, 5.76645, 3.8443], [3.8443, 3.8443, 7.6886], [3.8443, 5.76645, 9.61075], [5.76645, 3.8443, 9.61075], [5.76645, 5.76645, 7.6886], [3.8443, 7.6886, -0.0], [3.8443, 9.61075, 1.92215], [5.76645, 7.6886, 1.92215], [5.76645, 9.61075, -0.0], [3.8443, 7.6886, 3.8443], [3.8443, 9.61075, 5.76645], [5.76645, 7.6886, 5.76645], [5.76645, 9.61075, 3.8443], [3.8443, 7.6886, 7.6886], [3.8443, 9.61075, 9.61075], [5.76645, 7.6886, 9.61075], [5.76645, 9.61075, 7.6886], [7.6886, -0.0, -0.0], [7.6886, 1.92215, 1.92215], [9.61075, -0.0, 1.92215], [9.61075, 1.92215, -0.0], [7.6886, -0.0, 3.8443], [7.6886, 1.92215, 5.76645], [9.61075, -0.0, 5.76645], [9.61075, 1.92215, 3.8443], [7.6886, -0.0, 7.6886], [7.6886, 1.92215, 9.61075], [9.61075, -0.0, 9.61075], [9.61075, 1.92215, 7.6886], [7.6886, 3.8443, -0.0], [7.6886, 5.76645, 1.92215], [9.61075, 3.8443, 1.92215], [9.61075, 5.76645, -0.0], [7.6886, 3.8443, 3.8443], [7.6886, 5.76645, 5.76645], [9.61075, 3.8443, 5.76645], [9.61075, 5.76645, 3.8443], [7.6886, 3.8443, 7.6886], [7.6886, 5.76645, 9.61075], [9.61075, 3.8443, 9.61075], [9.61075, 5.76645, 7.6886], [7.6886, 7.6886, -0.0], [7.6886, 9.61075, 1.92215], [9.61075, 7.6886, 1.92215], [9.61075, 9.61075, -0.0], [7.6886, 7.6886, 3.8443], [7.6886, 9.61075, 5.76645], [9.61075, 7.6886, 5.76645], [9.61075, 9.61075, 3.8443], [7.6886, 7.6886, 7.6886], [7.6886, 9.61075, 9.61075], [9.61075, 7.6886, 9.61075], [9.61075, 9.61075, 7.6886]]}}, {"cell": "grain with one Ga", "site": "in place of one Ir, 12 neighbours at 2.72 Å and the next at 3.83", "energy_from_the_grain_eV": 0.0, "k_mesh": [6, 6, 6], "energy_eV": -1282303.7274412313, "stress_GPa": [[-0.1211, 0.0, -0.0], [0.0, -0.1211, 0.0], [-0.0, 0.0, -0.1211]], "total_site_moment_bohr_magnetons": 0.0, "start_made_by": "relaxation in the learned potential PET-OMat", "start_angstrom": {"symbols": ["Ga", "Ir", "Ir", "Ir", "Ir", "Ir", "Ir", "Ir", "Ir", "Ir", "Ir", "Ir", "Ir", "Ir", "Ir", "Ir", "Ir", "Ir", "Ir", "Ir", "Ir", "Ir", "Ir", "Ir", "Ir", "Ir", "Ir", "Ir", "Ir", "Ir", "Ir", "Ir", "Ir", "Ir", "Ir", "Ir", "Ir", "Ir", "Ir", "Ir", "Ir", "Ir", "Ir", "Ir", "Ir", "Ir", "Ir", "Ir", "Ir", "Ir", "Ir", "Ir", "Ir", "Ir", "Ir", "Ir", "Ir", "Ir", "Ir", "Ir", "Ir", "Ir", "Ir", "Ir", "Ir", "Ir", "Ir", "Ir", "Ir", "Ir", "Ir", "Ir", "Ir", "Ir", "Ir", "Ir", "Ir", "Ir", "Ir", "Ir", "Ir", "Ir", "Ir", "Ir", "Ir", "Ir", "Ir", "Ir", "Ir", "Ir", "Ir", "Ir", "Ir", "Ir", "Ir", "Ir", "Ir", "Ir", "Ir", "Ir", "Ir", "Ir", "Ir", "Ir", "Ir", "Ir", "Ir", "Ir"], "cell": [[11.5329, 0.0, 0.0], [0.0, 11.5329, 0.0], [0.0, 0.0, 11.5329]], "positions": [[0.001142, 0.002503, 0.005775], [0.001142, 1.931352, 1.934624], [1.929991, 0.002503, 1.934624], [1.929991, 1.931352, 0.005775], [0.001142, 0.002503, 3.840141], [0.001142, 1.924979, 5.772225], [1.923617, 0.002503, 5.772225], [1.923752, 1.925114, 3.850053], [0.001142, 0.002503, 7.704309], [0.001142, 1.931352, 9.609826], [1.929991, 0.002503, 9.609826], [1.923752, 1.925114, 7.694397], [0.001142, 3.836869, 0.005775], [0.001142, 5.768953, 1.928251], [1.923752, 3.846781, 1.928385], [1.923617, 5.768953, 0.005775], [0.001142, 3.850175, 3.853447], [0.001142, 5.768953, 5.772225], [1.926255, 3.847277, 5.772225], [1.926255, 5.768953, 3.850549], [0.001142, 3.850175, 7.691003], [0.001142, 5.768953, 9.616199], [1.923752, 3.846781, 9.616065], [1.926255, 5.768953, 7.693901], [0.001142, 7.701037, 0.005775], [0.001142, 9.606554, 1.934624], [1.923752, 7.691125, 1.928385], [1.929991, 9.606554, 0.005775], [0.001142, 7.687731, 3.853447], [0.001142, 9.612927, 5.772225], [1.926255, 7.690629, 5.772225], [1.923752, 9.612793, 3.850053], [0.001142, 7.687731, 7.691003], [0.001142, 9.606554, 9.609826], [1.923752, 7.691125, 9.616065], [1.923752, 9.612793, 7.694397], [3.835508, 0.002503, 0.005775], [3.84542, 1.925114, 1.928385], [5.767592, 0.002503, 1.928251], [5.767592, 1.924979, 0.005775], [3.848814, 0.002503, 3.853447], [3.845916, 1.927616, 5.772225], [5.767592, 0.002503, 5.772225], [5.767592, 1.927616, 3.850549], [3.848814, 0.002503, 7.691003], [3.84542, 1.925114, 9.616065], [5.767592, 0.002503, 9.616199], [5.767592, 1.927616, 7.693901], [3.848814, 3.850175, 0.005775], [3.845916, 5.768953, 1.930888], [5.767592, 3.847277, 1.930888], [5.767592, 5.768953, 0.005775], [3.844755, 3.846116, 3.849388], [3.846887, 5.768953, 5.772225], [5.767592, 3.848249, 5.772225], [5.767592, 5.768953, 3.851521], [3.844755, 3.846116, 7.695062], [3.845916, 5.768953, 9.613562], [5.767592, 3.847277, 9.613562], [5.767592, 5.768953, 7.692929], [3.848814, 7.687731, 0.005775], [3.84542, 9.612793, 1.928385], [5.767592, 7.690629, 1.930888], [5.767592, 9.612927, 0.005775], [3.844755, 7.69179, 3.849388], [3.845916, 9.61029, 5.772225], [5.767592, 7.689657, 5.772225], [5.767592, 9.61029, 3.850549], [3.844755, 7.69179, 7.695062], [3.84542, 9.612793, 9.616065], [5.767592, 7.690629, 9.613562], [5.767592, 9.61029, 7.693901], [7.699676, 0.002503, 0.005775], [7.689763, 1.925114, 1.928385], [9.605192, 0.002503, 1.934624], [9.605192, 1.931352, 0.005775], [7.68637, 0.002503, 3.853447], [7.689268, 1.927616, 5.772225], [9.611566, 0.002503, 5.772225], [9.611431, 1.925114, 3.850053], [7.68637, 0.002503, 7.691003], [7.689763, 1.925114, 9.616065], [9.605192, 0.002503, 9.609826], [9.611431, 1.925114, 7.694397], [7.68637, 3.850175, 0.005775], [7.689268, 5.768953, 1.930888], [9.611431, 3.846781, 1.928385], [9.611566, 5.768953, 0.005775], [7.690429, 3.846116, 3.849388], [7.688296, 5.768953, 5.772225], [9.608929, 3.847277, 5.772225], [9.608929, 5.768953, 3.850549], [7.690429, 3.846116, 7.695062], [7.689268, 5.768953, 9.613562], [9.611431, 3.846781, 9.616065], [9.608929, 5.768953, 7.693901], [7.68637, 7.687731, 0.005775], [7.689763, 9.612793, 1.928385], [9.611431, 7.691125, 1.928385], [9.605192, 9.606554, 0.005775], [7.690429, 7.69179, 3.849388], [7.689268, 9.61029, 5.772225], [9.608929, 7.690629, 5.772225], [9.611431, 9.612793, 3.850053], [7.690429, 7.69179, 7.695062], [7.689763, 9.612793, 9.616065], [9.611431, 7.691125, 9.616065], [9.611431, 9.612793, 7.694397]]}, "relaxed_by_dft_angstrom": {"symbols": ["Ga", "Ir", "Ir", "Ir", "Ir", "Ir", "Ir", "Ir", "Ir", "Ir", "Ir", "Ir", "Ir", "Ir", "Ir", "Ir", "Ir", "Ir", "Ir", "Ir", "Ir", "Ir", "Ir", "Ir", "Ir", "Ir", "Ir", "Ir", "Ir", "Ir", "Ir", "Ir", "Ir", "Ir", "Ir", "Ir", "Ir", "Ir", "Ir", "Ir", "Ir", "Ir", "Ir", "Ir", "Ir", "Ir", "Ir", "Ir", "Ir", "Ir", "Ir", "Ir", "Ir", "Ir", "Ir", "Ir", "Ir", "Ir", "Ir", "Ir", "Ir", "Ir", "Ir", "Ir", "Ir", "Ir", "Ir", "Ir", "Ir", "Ir", "Ir", "Ir", "Ir", "Ir", "Ir", "Ir", "Ir", "Ir", "Ir", "Ir", "Ir", "Ir", "Ir", "Ir", "Ir", "Ir", "Ir", "Ir", "Ir", "Ir", "Ir", "Ir", "Ir", "Ir", "Ir", "Ir", "Ir", "Ir", "Ir", "Ir", "Ir", "Ir", "Ir", "Ir", "Ir", "Ir", "Ir", "Ir"], "cell": [[11.5329, 0.0, 0.0], [0.0, 11.5329, 0.0], [0.0, 0.0, 11.5329]], "positions": [[0.001142, 0.002503, 0.005775], [0.001142, 1.926418, 1.92969], [1.925056, 0.002503, 1.92969], [1.925056, 1.926418, 0.005775], [0.001142, 0.002503, 3.839597], [0.001142, 1.923714, 5.772225], [1.922352, 0.002503, 5.772225], [1.924121, 1.925482, 3.848657], [0.001142, 0.002503, 7.704853], [0.001142, 1.926418, 9.61476], [1.925056, 0.002503, 9.61476], [1.924121, 1.925482, 7.695793], [0.001142, 3.836325, 0.005775], [0.001142, 5.768953, 1.926985], [1.924121, 3.845385, 1.928754], [1.922352, 5.768953, 0.005775], [0.001142, 3.853446, 3.856718], [0.001142, 5.768953, 5.772225], [1.926471, 3.846959, 5.772225], [1.926471, 5.768953, 3.850231], [0.001142, 3.853446, 7.687732], [0.001142, 5.768953, 9.617465], [1.924121, 3.845385, 9.615696], [1.926471, 5.768953, 7.694219], [0.001142, 7.701581, 0.005775], [0.001142, 9.611488, 1.92969], [1.924121, 7.692521, 1.928754], [1.925056, 9.611488, 0.005775], [0.001142, 7.68446, 3.856718], [0.001142, 9.614193, 5.772225], [1.926471, 7.690947, 5.772225], [1.924121, 9.612424, 3.848657], [0.001142, 7.68446, 7.687732], [0.001142, 9.611488, 9.61476], [1.924121, 7.692521, 9.615696], [1.924121, 9.612424, 7.695793], [3.834964, 0.002503, 0.005775], [3.844024, 1.925482, 1.928754], [5.767592, 0.002503, 1.926985], [5.767592, 1.923714, 0.005775], [3.852085, 0.002503, 3.856718], [3.845598, 1.927832, 5.772225], [5.767592, 0.002503, 5.772225], [5.767592, 1.927832, 3.850231], [3.852085, 0.002503, 7.687732], [3.844024, 1.925482, 9.615696], [5.767592, 0.002503, 9.617465], [5.767592, 1.927832, 7.694219], [3.852085, 3.853446, 0.005775], [3.845598, 5.768953, 1.931104], [5.767592, 3.846959, 1.931104], [5.767592, 5.768953, 0.005775], [3.844488, 3.845849, 3.849121], [3.846728, 5.768953, 5.772225], [5.767592, 3.84809, 5.772225], [5.767592, 5.768953, 3.851362], [3.844488, 3.845849, 7.695329], [3.845598, 5.768953, 9.613346], [5.767592, 3.846959, 9.613346], [5.767592, 5.768953, 7.693088], [3.852085, 7.68446, 0.005775], [3.844024, 9.612424, 1.928754], [5.767592, 7.690947, 1.931104], [5.767592, 9.614193, 0.005775], [3.844488, 7.692057, 3.849121], [3.845598, 9.610074, 5.772225], [5.767592, 7.689816, 5.772225], [5.767592, 9.610074, 3.850231], [3.844488, 7.692057, 7.695329], [3.844024, 9.612424, 9.615696], [5.767592, 7.690947, 9.613346], [5.767592, 9.610074, 7.694219], [7.70022, 0.002503, 0.005775], [7.69116, 1.925482, 1.928754], [9.610127, 0.002503, 1.92969], [9.610127, 1.926418, 0.005775], [7.683099, 0.002503, 3.856718], [7.689586, 1.927832, 5.772225], [9.612831, 0.002503, 5.772225], [9.611063, 1.925482, 3.848657], [7.683099, 0.002503, 7.687732], [7.69116, 1.925482, 9.615696], [9.610127, 0.002503, 9.61476], [9.611063, 1.925482, 7.695793], [7.683099, 3.853446, 0.005775], [7.689586, 5.768953, 1.931104], [9.611063, 3.845385, 1.928754], [9.612831, 5.768953, 0.005775], [7.690696, 3.845849, 3.849121], [7.688455, 5.768953, 5.772225], [9.608713, 3.846959, 5.772225], [9.608713, 5.768953, 3.850231], [7.690696, 3.845849, 7.695329], [7.689586, 5.768953, 9.613346], [9.611063, 3.845385, 9.615696], [9.608713, 5.768953, 7.694219], [7.683099, 7.68446, 0.005775], [7.69116, 9.612424, 1.928754], [9.611063, 7.692521, 1.928754], [9.610127, 9.611488, 0.005775], [7.690696, 7.692057, 3.849121], [7.689586, 9.610074, 5.772225], [9.608713, 7.690947, 5.772225], [9.611063, 9.612424, 3.848657], [7.690696, 7.692057, 7.695329], [7.69116, 9.612424, 9.615696], [9.611063, 7.692521, 9.615696], [9.611063, 9.612424, 7.695793]]}}, {"cell": "clean Σ5(210) tilt boundary", "k_mesh": [4, 4, 2], "energy_eV": -1051473.5005912539, "stress_GPa": [[4.3526, 0.0093, -0.1325], [0.0093, 4.9771, -0.5506], [-0.1325, -0.5506, -0.8542]], "total_site_moment_bohr_magnetons": 0.0, "start_made_by": "relaxation in the learned potential PET-OMat", "start_angstrom": {"symbols": ["Ir", "Ir", "Ir", "Ir", "Ir", "Ir", "Ir", "Ir", "Ir", "Ir", "Ir", "Ir", "Ir", "Ir", "Ir", "Ir", "Ir", "Ir", "Ir", "Ir", "Ir", "Ir", "Ir", "Ir", "Ir", "Ir", "Ir", "Ir", "Ir", "Ir", "Ir", "Ir", "Ir", "Ir", "Ir", "Ir", "Ir", "Ir", "Ir", "Ir", "Ir", "Ir", "Ir", "Ir", "Ir", "Ir", "Ir", "Ir", "Ir", "Ir", "Ir", "Ir", "Ir", "Ir", "Ir", "Ir", "Ir", "Ir", "Ir", "Ir", "Ir", "Ir", "Ir", "Ir", "Ir", "Ir", "Ir", "Ir", "Ir", "Ir", "Ir", "Ir", "Ir", "Ir", "Ir", "Ir", "Ir", "Ir", "Ir", "Ir", "Ir", "Ir", "Ir", "Ir", "Ir", "Ir", "Ir", "Ir"], "cell": [[7.6886, 0.0, 0.0], [0.0, 8.596116, 0.0], [1.890114, -0.787977, 19.69206]], "positions": [[5.745089, 3.503248, 15.555771], [5.747424, 0.955729, 16.19717], [3.823644, 2.66085, 17.117439], [3.823365, 0.11737, 18.029207], [5.74536, 1.806899, 18.804414], [9.588914, -0.77176, 19.70333], [1.931605, 1.735617, 0.910186], [3.853599, 3.425146, 1.685393], [3.85332, 0.881667, 2.597161], [1.929541, 2.586787, 3.51743], [1.931875, 0.039269, 4.158829], [3.830864, 1.742707, 14.346239], [5.760221, 3.463011, 13.145209], [1.914911, 0.926556, 12.472252], [3.837182, 2.613787, 11.614304], [3.838353, 0.076797, 10.681749], [1.916332, 1.771258, 9.8573], [3.838612, 3.46572, 9.032851], [3.839782, 0.92873, 8.100296], [5.762053, 2.61596, 7.242348], [1.916743, 0.079505, 6.569391], [3.8461, 1.79981, 5.368361], [7.667239, 7.801306, 15.555771], [7.669574, 5.253787, 16.19717], [5.745794, 6.958908, 17.117439], [5.745515, 4.415428, 18.029207], [7.66751, 6.104957, 18.804414], [3.822464, 3.526299, 19.70333], [3.853755, 6.033675, 0.910186], [5.775749, 7.723204, 1.685393], [5.77547, 5.179725, 2.597161], [3.851691, 6.884845, 3.51743], [3.854025, 4.337327, 4.158829], [5.753014, 6.040765, 14.346239], [7.682371, 7.761069, 13.145209], [3.837061, 5.224614, 12.472252], [5.759332, 6.911845, 11.614304], [5.760503, 4.374855, 10.681749], [3.838482, 6.069316, 9.8573], [5.760762, 7.763778, 9.032851], [5.761932, 5.226788, 8.100296], [7.684203, 6.914018, 7.242348], [3.838893, 4.377563, 6.569391], [5.76825, 6.097868, 5.368361], [1.900789, 3.503248, 15.555771], [1.903124, 0.955729, 16.19717], [7.667944, 2.66085, 17.117439], [7.667665, 0.11737, 18.029207], [1.90106, 1.806899, 18.804414], [5.744614, -0.77176, 19.70333], [5.775905, 1.735617, 0.910186], [7.697899, 3.425146, 1.685393], [7.69762, 0.881667, 2.597161], [5.773841, 2.586787, 3.51743], [5.776175, 0.039269, 4.158829], [7.675164, 1.742707, 14.346239], [1.915921, 3.463011, 13.145209], [5.759211, 0.926556, 12.472252], [7.681482, 2.613787, 11.614304], [7.682653, 0.076797, 10.681749], [5.760632, 1.771258, 9.8573], [7.682912, 3.46572, 9.032851], [7.684082, 0.92873, 8.100296], [1.917753, 2.61596, 7.242348], [5.761043, 0.079505, 6.569391], [7.6904, 1.79981, 5.368361], [3.822939, 7.801306, 15.555771], [3.825274, 5.253787, 16.19717], [1.901494, 6.958908, 17.117439], [1.901215, 4.415428, 18.029207], [3.82321, 6.104957, 18.804414], [7.666764, 3.526299, 19.70333], [7.698055, 6.033675, 0.910186], [1.931449, 7.723204, 1.685393], [1.93117, 5.179725, 2.597161], [7.695991, 6.884845, 3.51743], [7.698325, 4.337327, 4.158829], [1.908714, 6.040765, 14.346239], [3.838071, 7.761069, 13.145209], [7.681361, 5.224614, 12.472252], [1.915032, 6.911845, 11.614304], [1.916203, 4.374855, 10.681749], [7.682782, 6.069316, 9.8573], [1.916462, 7.763778, 9.032851], [1.917632, 5.226788, 8.100296], [3.839903, 6.914018, 7.242348], [7.683193, 4.377563, 6.569391], [1.92395, 6.097868, 5.368361]]}, "relaxed_by_dft_angstrom": {"symbols": ["Ir", "Ir", "Ir", "Ir", "Ir", "Ir", "Ir", "Ir", "Ir", "Ir", "Ir", "Ir", "Ir", "Ir", "Ir", "Ir", "Ir", "Ir", "Ir", "Ir", "Ir", "Ir", "Ir", "Ir", "Ir", "Ir", "Ir", "Ir", "Ir", "Ir", "Ir", "Ir", "Ir", "Ir", "Ir", "Ir", "Ir", "Ir", "Ir", "Ir", "Ir", "Ir", "Ir", "Ir", "Ir", "Ir", "Ir", "Ir", "Ir", "Ir", "Ir", "Ir", "Ir", "Ir", "Ir", "Ir", "Ir", "Ir", "Ir", "Ir", "Ir", "Ir", "Ir", "Ir", "Ir", "Ir", "Ir", "Ir", "Ir", "Ir", "Ir", "Ir", "Ir", "Ir", "Ir", "Ir", "Ir", "Ir", "Ir", "Ir", "Ir", "Ir", "Ir", "Ir", "Ir", "Ir", "Ir", "Ir"], "cell": [[7.6886, 0.0, 0.0], [0.0, 8.596116, 0.0], [1.890114, -0.787977, 19.69206]], "positions": [[5.74507, 3.507151, 15.552543], [5.747005, 0.956034, 16.211395], [3.823816, 2.675228, 17.130633], [3.823173, 0.119091, 18.03017], [5.745044, 1.812595, 18.803664], [9.588914, -0.771759, 19.70333], [1.93192, 1.729922, 0.910936], [3.853791, 3.423425, 1.68443], [3.853148, 0.867288, 2.583967], [1.929959, 2.586482, 3.503205], [1.931894, 0.035366, 4.162057], [3.831095, 1.735178, 14.336162], [5.760134, 3.450643, 13.148311], [1.9144, 0.919624, 12.457436], [3.837119, 2.622709, 11.604818], [3.838188, 0.066675, 10.683471], [1.916332, 1.771258, 9.8573], [3.838776, 3.475842, 9.031129], [3.839846, 0.919807, 8.109782], [5.762564, 2.622892, 7.257164], [1.91683, 0.091873, 6.566289], [3.84587, 1.807338, 5.378438], [7.66722, 7.805209, 15.552543], [7.669155, 5.254092, 16.211395], [5.745966, 6.973286, 17.130633], [5.745323, 4.417149, 18.03017], [7.667194, 6.110653, 18.803664], [3.822464, 3.526299, 19.70333], [3.85407, 6.02798, 0.910936], [5.775941, 7.721483, 1.68443], [5.775298, 5.165346, 2.583967], [3.852109, 6.88454, 3.503205], [3.854044, 4.333424, 4.162057], [5.753245, 6.033236, 14.336162], [7.682284, 7.748701, 13.148311], [3.83655, 5.217682, 12.457436], [5.759269, 6.920767, 11.604818], [5.760338, 4.364733, 10.683471], [3.838482, 6.069316, 9.8573], [5.760926, 7.7739, 9.031129], [5.761996, 5.217865, 8.109782], [7.684714, 6.92095, 7.257164], [3.83898, 4.389931, 6.566289], [5.76802, 6.105396, 5.378438], [1.90077, 3.507151, 15.552543], [1.902705, 0.956034, 16.211395], [7.668116, 2.675228, 17.130633], [7.667473, 0.119091, 18.03017], [1.900744, 1.812595, 18.803664], [5.744614, -0.771759, 19.70333], [5.77622, 1.729922, 0.910936], [7.698091, 3.423425, 1.68443], [7.697448, 0.867288, 2.583967], [5.774259, 2.586482, 3.503205], [5.776194, 0.035366, 4.162057], [7.675395, 1.735178, 14.336162], [1.915834, 3.450643, 13.148311], [5.7587, 0.919624, 12.457436], [7.681419, 2.622709, 11.604818], [7.682488, 0.066675, 10.683471], [5.760632, 1.771258, 9.8573], [7.683076, 3.475842, 9.031129], [7.684146, 0.919807, 8.109782], [1.918264, 2.622892, 7.257164], [5.76113, 0.091873, 6.566289], [7.69017, 1.807338, 5.378438], [3.82292, 7.805209, 15.552543], [3.824855, 5.254092, 16.211395], [1.901666, 6.973286, 17.130633], [1.901023, 4.417149, 18.03017], [3.822894, 6.110653, 18.803664], [7.666764, 3.526299, 19.70333], [7.69837, 6.02798, 0.910936], [1.931641, 7.721483, 1.68443], [1.930998, 5.165346, 2.583967], [7.696409, 6.88454, 3.503205], [7.698344, 4.333424, 4.162057], [1.908945, 6.033236, 14.336162], [3.837984, 7.748701, 13.148311], [7.68085, 5.217682, 12.457436], [1.914969, 6.920767, 11.604818], [1.916038, 4.364733, 10.683471], [7.682782, 6.069316, 9.8573], [1.916626, 7.7739, 9.031129], [1.917696, 5.217865, 8.109782], [3.840414, 6.92095, 7.257164], [7.68328, 4.389931, 6.566289], [1.92372, 6.105396, 5.378438]]}}, {"cell": "Σ5(210) tilt boundary with one Ga", "site": "in place of one Ir, 0.2 Å from site 2, 10 neighbours at 2.39–2.99 Å and the next at 3.66", "energy_from_the_grain_eV": -0.813, "k_mesh": [4, 4, 2], "energy_eV": -1043316.3257336481, "stress_GPa": [[4.2077, 0.0117, -0.1266], [0.0117, 4.5407, -0.0944], [-0.1266, -0.0944, 0.119]], "total_site_moment_bohr_magnetons": 0.0, "start_made_by": "relaxation in the learned potential PET-OMat", "start_angstrom": {"symbols": ["Ir", "Ir", "Ir", "Ir", "Ir", "Ir", "Ir", "Ir", "Ir", "Ir", "Ir", "Ir", "Ir", "Ir", "Ir", "Ir", "Ir", "Ir", "Ir", "Ir", "Ir", "Ir", "Ir", "Ir", "Ir", "Ir", "Ir", "Ir", "Ir", "Ir", "Ir", "Ir", "Ir", "Ir", "Ir", "Ir", "Ir", "Ir", "Ir", "Ir", "Ir", "Ir", "Ir", "Ir", "Ir", "Ir", "Ir", "Ir", "Ir", "Ir", "Ir", "Ir", "Ir", "Ir", "Ir", "Ir", "Ir", "Ir", "Ir", "Ir", "Ir", "Ir", "Ir", "Ir", "Ir", "Ir", "Ir", "Ir", "Ir", "Ir", "Ir", "Ir", "Ir", "Ir", "Ir", "Ir", "Ir", "Ir", "Ga", "Ir", "Ir", "Ir", "Ir", "Ir", "Ir", "Ir", "Ir", "Ir"], "cell": [[7.6886, 0.0, 0.0], [0.0, 8.596116, 0.0], [1.890114, -0.787977, 19.69206]], "positions": [[5.747919, 3.443225, 15.559928], [5.740157, 0.906261, 16.202654], [3.826618, 2.616454, 17.132719], [3.826024, 0.059953, 18.019893], [5.750062, 1.757284, 18.801761], [9.590127, -0.822284, 19.702683], [1.93561, 1.675449, 0.897231], [3.856491, 3.373371, 1.685595], [3.855538, 0.822299, 2.584574], [1.937038, 2.546671, 3.503466], [1.934563, -0.01419, 4.166789], [3.829369, 1.736224, 14.349233], [5.763252, 3.526437, 13.160423], [1.860475, 1.00655, 12.441818], [3.833979, 2.658772, 11.636751], [3.835278, 0.137499, 10.688648], [1.914485, 1.835128, 9.862542], [3.83557, 3.543787, 9.042491], [3.836379, 0.985833, 8.105978], [5.762843, 2.67889, 7.26075], [1.912027, 0.153977, 6.572168], [3.841811, 1.822045, 5.430672], [7.669809, 7.748884, 15.555703], [7.671514, 5.208689, 16.226072], [5.745133, 6.920235, 17.11487], [5.748242, 4.362475, 18.02912], [7.670713, 6.061311, 18.802989], [3.824884, 3.476418, 19.705981], [3.858093, 5.977649, 0.910015], [5.779629, 7.672949, 1.683096], [5.77858, 5.121914, 2.587477], [3.85545, 6.847754, 3.506792], [3.857263, 4.287439, 4.170973], [5.762353, 6.01619, 14.383856], [7.678422, 7.830984, 13.15804], [3.833871, 5.243721, 12.435728], [5.752167, 6.983202, 11.650461], [5.760788, 4.429374, 10.694395], [3.834958, 6.142445, 9.901941], [5.750584, 7.839802, 9.046238], [5.764221, 5.284864, 8.126626], [7.681556, 6.982331, 7.255855], [3.835077, 4.457583, 6.578193], [5.762673, 6.12058, 5.408763], [1.90368, 3.442837, 15.559787], [1.914443, 0.906283, 16.203014], [7.670583, 2.622628, 17.132543], [7.670332, 0.064277, 18.026955], [1.901807, 1.756891, 18.800844], [5.748801, -0.822702, 19.702625], [5.779247, 1.679078, 0.912509], [7.702009, 3.372859, 1.68288], [7.70185, 0.825051, 2.585919], [5.774089, 2.548466, 3.509408], [5.781513, -0.012761, 4.167156], [7.673224, 1.738545, 14.397537], [1.905463, 3.526902, 13.160633], [5.806529, 1.007164, 12.441337], [7.678938, 2.730333, 11.574566], [7.679021, 0.131501, 10.6889], [5.755556, 1.835333, 9.862244], [7.679682, 3.540027, 9.018756], [7.680742, 0.972495, 8.117914], [1.911663, 2.678927, 7.260214], [5.757492, 0.153493, 6.572443], [7.686898, 1.815873, 5.396963], [3.827354, 7.727587, 15.505101], [3.827263, 5.206514, 16.201439], [1.908365, 6.920208, 17.113555], [1.904072, 4.362627, 18.028389], [3.82579, 6.059041, 18.798431], [7.669724, 3.475884, 19.708521], [7.701008, 5.977145, 0.909925], [1.93454, 7.672559, 1.680627], [1.9345, 5.120963, 2.584663], [7.699865, 6.845079, 3.504949], [7.703159, 4.280534, 4.167196], [1.894379, 6.016802, 14.384093], [3.834857, 7.893679, 13.124917], [7.67761, 5.284468, 12.487428], [1.916133, 6.983257, 11.649714], [1.909319, 4.42894, 10.694263], [7.67987, 6.128917, 9.851776], [1.920505, 7.840027, 9.045584], [1.908884, 5.284628, 8.126526], [3.837265, 6.972915, 7.273796], [7.679137, 4.464949, 6.570068], [1.922136, 6.119291, 5.407724]]}, "relaxed_by_dft_angstrom": {"symbols": ["Ir", "Ir", "Ir", "Ir", "Ir", "Ir", "Ir", "Ir", "Ir", "Ir", "Ir", "Ir", "Ir", "Ir", "Ir", "Ir", "Ir", "Ir", "Ir", "Ir", "Ir", "Ir", "Ir", "Ir", "Ir", "Ir", "Ir", "Ir", "Ir", "Ir", "Ir", "Ir", "Ir", "Ir", "Ir", "Ir", "Ir", "Ir", "Ir", "Ir", "Ir", "Ir", "Ir", "Ir", "Ir", "Ir", "Ir", "Ir", "Ir", "Ir", "Ir", "Ir", "Ir", "Ir", "Ir", "Ir", "Ir", "Ir", "Ir", "Ir", "Ir", "Ir", "Ir", "Ir", "Ir", "Ir", "Ir", "Ir", "Ir", "Ir", "Ir", "Ir", "Ir", "Ir", "Ir", "Ir", "Ir", "Ir", "Ga", "Ir", "Ir", "Ir", "Ir", "Ir", "Ir", "Ir", "Ir", "Ir"], "cell": [[7.6886, 0.0, 0.0], [0.0, 8.596116, 0.0], [1.890114, -0.787977, 19.69206]], "positions": [[5.74606, 3.43358, 15.560522], [5.738209, 0.903229, 16.197271], [3.825089, 2.613327, 17.134486], [3.824725, 0.053828, 18.013188], [5.748287, 1.749124, 18.798548], [9.589522, -0.828095, 19.699861], [1.934034, 1.669301, 0.897222], [3.855944, 3.366718, 1.683284], [3.854556, 0.818202, 2.582589], [1.932713, 2.542979, 3.503944], [1.933195, -0.019333, 4.166717], [3.829873, 1.71921, 14.364056], [5.767108, 3.534754, 13.160024], [1.866684, 1.009984, 12.449806], [3.835422, 2.673658, 11.621262], [3.836657, 0.150139, 10.686504], [1.917972, 1.842226, 9.865365], [3.837358, 3.545586, 9.039508], [3.838144, 0.995325, 8.099297], [5.764132, 2.685331, 7.260437], [1.915579, 0.159731, 6.572032], [3.841349, 1.824491, 5.433174], [7.669231, 7.752353, 15.55883], [7.670514, 5.204379, 16.212859], [5.743182, 6.913765, 17.107094], [5.748276, 4.355269, 18.026363], [7.66906, 6.052751, 18.799062], [3.823629, 3.469804, 19.707459], [3.856299, 5.97134, 0.905115], [5.77715, 7.666667, 1.681728], [5.776204, 5.118397, 2.587188], [3.853879, 6.84256, 3.506485], [3.854196, 4.28008, 4.17284], [5.765146, 6.021636, 14.397584], [7.680607, 7.834413, 13.159074], [3.835173, 5.246749, 12.444435], [5.745731, 6.988768, 11.649486], [5.762375, 4.437783, 10.693149], [3.836538, 6.148339, 9.90047], [5.754819, 7.850817, 9.044728], [5.769389, 5.29277, 8.125906], [7.682969, 6.9886, 7.253703], [3.838187, 4.467781, 6.581151], [5.759221, 6.128778, 5.419954], [1.903554, 3.433468, 15.560751], [1.913561, 0.90296, 16.197089], [7.669411, 2.620891, 17.13105], [7.668836, 0.05691, 18.028739], [1.900929, 1.748966, 18.797897], [5.747001, -0.828816, 19.699471], [5.777561, 1.671729, 0.909146], [7.699457, 3.365927, 1.679882], [7.699425, 0.820933, 2.583838], [5.77418, 2.546486, 3.508949], [5.779932, -0.0176, 4.167397], [7.673302, 1.737462, 14.408307], [1.905855, 3.534961, 13.160257], [5.804228, 1.010063, 12.449555], [7.680168, 2.724442, 11.586307], [7.68102, 0.137087, 10.692691], [5.755307, 1.842473, 9.865517], [7.68142, 3.544169, 9.019762], [7.682412, 0.976376, 8.119358], [1.913625, 2.684752, 7.26036], [5.758779, 0.160218, 6.571956], [7.688682, 1.82131, 5.407694], [3.825542, 7.715489, 15.504204], [3.82608, 5.19922, 16.205242], [1.907322, 6.914085, 17.107025], [1.901345, 4.356009, 18.026529], [3.824349, 6.050639, 18.797372], [7.668179, 3.470688, 19.70939], [7.699265, 5.971078, 0.906354], [1.933402, 7.666675, 1.678877], [1.933201, 5.1185, 2.582915], [7.696737, 6.842343, 3.509005], [7.702169, 4.277527, 4.167353], [1.892051, 6.021679, 14.398847], [3.83635, 7.898587, 13.117939], [7.679258, 5.292492, 12.481935], [1.925468, 6.988819, 11.648959], [1.910629, 4.437283, 10.692825], [7.681185, 6.136435, 9.84761], [1.919492, 7.850498, 9.044359], [1.907374, 5.292604, 8.125483], [3.839073, 6.979353, 7.269231], [7.681519, 4.467309, 6.567139], [1.927871, 6.126373, 5.417455]]}}, {"cell": "Σ5(210) tilt boundary with one Ga", "site": "in place of one Ir, 0.1 Å from site 1, 10 neighbours at 2.40–3.03 Å and the next at 3.63", "energy_from_the_grain_eV": -0.699, "k_mesh": [4, 4, 2], "energy_eV": -1043316.2135767173, "stress_GPa": [[4.1415, 0.0105, -0.1272], [0.0105, 4.565, -0.4992], [-0.1272, -0.4992, 0.0205]], "total_site_moment_bohr_magnetons": 0.0, "start_made_by": "relaxation in the learned potential PET-OMat", "start_angstrom": {"symbols": ["Ir", "Ir", "Ir", "Ir", "Ir", "Ir", "Ir", "Ir", "Ir", "Ir", "Ir", "Ir", "Ir", "Ir", "Ir", "Ir", "Ir", "Ir", "Ir", "Ir", "Ir", "Ir", "Ga", "Ir", "Ir", "Ir", "Ir", "Ir", "Ir", "Ir", "Ir", "Ir", "Ir", "Ir", "Ir", "Ir", "Ir", "Ir", "Ir", "Ir", "Ir", "Ir", "Ir", "Ir", "Ir", "Ir", "Ir", "Ir", "Ir", "Ir", "Ir", "Ir", "Ir", "Ir", "Ir", "Ir", "Ir", "Ir", "Ir", "Ir", "Ir", "Ir", "Ir", "Ir", "Ir", "Ir", "Ir", "Ir", "Ir", "Ir", "Ir", "Ir", "Ir", "Ir", "Ir", "Ir", "Ir", "Ir", "Ir", "Ir", "Ir", "Ir", "Ir", "Ir", "Ir", "Ir", "Ir", "Ir"], "cell": [[7.6886, 0.0, 0.0], [0.0, 8.596116, 0.0], [1.890114, -0.787977, 19.69206]], "positions": [[5.738172, 3.565353, 15.549726], [5.69585, 1.02681, 16.241171], [3.825247, 2.763948, 17.168524], [3.824698, 0.171582, 18.035384], [5.748997, 1.864492, 18.812353], [9.584895, -0.72378, 19.69713], [1.933438, 1.779306, 0.910358], [3.85791, 3.4766, 1.694952], [3.853282, 0.911454, 2.589112], [1.93139, 2.630617, 3.50805], [1.933558, 0.092993, 4.168275], [3.831388, 1.723113, 14.289523], [5.757284, 3.387062, 13.151861], [1.904632, 0.866659, 12.48306], [3.835292, 2.566055, 11.614977], [3.83614, 0.010325, 10.698015], [1.917173, 1.714606, 9.869841], [3.836676, 3.420131, 9.040417], [3.838113, 0.866852, 8.120487], [5.76143, 2.574355, 7.267918], [1.909611, 0.031653, 6.57348], [3.847, 1.807249, 5.363036], [7.669983, 7.922285, 15.589279], [7.669928, 5.272691, 16.245891], [5.743339, 7.014645, 17.102045], [5.745071, 4.46605, 18.029015], [7.668453, 6.172105, 18.779313], [3.823706, 3.575068, 19.720102], [3.849421, 6.086462, 0.901341], [5.777689, 7.769457, 1.686965], [5.777006, 5.213774, 2.586211], [3.853587, 6.927584, 3.504986], [3.853943, 4.389297, 4.167282], [5.74312, 6.004793, 14.304009], [7.679524, 7.677602, 13.207171], [3.834661, 5.168512, 12.458009], [5.762748, 6.865412, 11.633812], [5.758931, 4.30887, 10.694764], [3.836603, 6.017026, 9.866512], [5.757408, 7.719184, 9.0457], [5.759481, 5.165611, 8.124746], [7.681895, 6.872628, 7.271572], [3.836025, 4.331728, 6.571252], [5.769127, 6.104432, 5.35975], [1.909181, 3.565517, 15.549926], [1.956267, 1.02678, 16.241004], [7.66925, 2.693432, 17.102049], [7.66922, 0.17504, 18.033651], [1.899986, 1.864562, 18.812516], [5.751964, -0.723365, 19.696939], [5.777917, 1.782427, 0.91313], [7.697292, 3.476468, 1.695653], [7.700585, 0.910844, 2.588935], [5.776426, 2.626032, 3.490741], [5.777322, 0.086828, 4.165988], [7.675554, 1.729927, 14.339193], [1.913972, 3.386971, 13.15194], [5.764273, 0.866836, 12.483165], [7.679546, 2.559569, 11.616817], [7.680241, 0.005555, 10.704231], [5.755821, 1.71489, 9.869613], [7.681298, 3.419897, 9.043363], [7.681992, 0.860802, 8.14], [1.915261, 2.573477, 7.269925], [5.762893, 0.034446, 6.571465], [7.690476, 1.80598, 5.367133], [3.823629, 7.869646, 15.551838], [3.826428, 5.303481, 16.192698], [1.907167, 7.014907, 17.103121], [1.905143, 4.466014, 18.028792], [3.825044, 6.158047, 18.82641], [7.668522, 3.576734, 19.700517], [7.70672, 6.086725, 0.901102], [1.933571, 7.779742, 1.697645], [1.932614, 5.210891, 2.58788], [7.698302, 6.927589, 3.504948], [7.701334, 4.389548, 4.167892], [1.919485, 6.003877, 14.304293], [3.835338, 7.689782, 13.156343], [7.679036, 5.16801, 12.481993], [1.907811, 6.865317, 11.634145], [1.913407, 4.309182, 10.695038], [7.680556, 6.015565, 9.871078], [1.916039, 7.71872, 9.047433], [1.916297, 5.166029, 8.124897], [3.839026, 6.87503, 7.269117], [7.680743, 4.330405, 6.572844], [1.924058, 6.105123, 5.37099]]}, "relaxed_by_dft_angstrom": {"symbols": ["Ir", "Ir", "Ir", "Ir", "Ir", "Ir", "Ir", "Ir", "Ir", "Ir", "Ir", "Ir", "Ir", "Ir", "Ir", "Ir", "Ir", "Ir", "Ir", "Ir", "Ir", "Ir", "Ga", "Ir", "Ir", "Ir", "Ir", "Ir", "Ir", "Ir", "Ir", "Ir", "Ir", "Ir", "Ir", "Ir", "Ir", "Ir", "Ir", "Ir", "Ir", "Ir", "Ir", "Ir", "Ir", "Ir", "Ir", "Ir", "Ir", "Ir", "Ir", "Ir", "Ir", "Ir", "Ir", "Ir", "Ir", "Ir", "Ir", "Ir", "Ir", "Ir", "Ir", "Ir", "Ir", "Ir", "Ir", "Ir", "Ir", "Ir", "Ir", "Ir", "Ir", "Ir", "Ir", "Ir", "Ir", "Ir", "Ir", "Ir", "Ir", "Ir", "Ir", "Ir", "Ir", "Ir", "Ir", "Ir"], "cell": [[7.6886, 0.0, 0.0], [0.0, 8.596116, 0.0], [1.890114, -0.787977, 19.69206]], "positions": [[5.735023, 3.57134, 15.552785], [5.698275, 1.027857, 16.227972], [3.823429, 2.756999, 17.152562], [3.823283, 0.173488, 18.030174], [5.747924, 1.868383, 18.811883], [9.585889, -0.714866, 19.696853], [1.932105, 1.78629, 0.907498], [3.855205, 3.484876, 1.695449], [3.852238, 0.919356, 2.590973], [1.930056, 2.633712, 3.504719], [1.932383, 0.102418, 4.169455], [3.833009, 1.714727, 14.28606], [5.763682, 3.383778, 13.155174], [1.907112, 0.867194, 12.483145], [3.836584, 2.563385, 11.621111], [3.837897, 0.005065, 10.693962], [1.918757, 1.707997, 9.870183], [3.837877, 3.412407, 9.04322], [3.838975, 0.860433, 8.122869], [5.762723, 2.568664, 7.266878], [1.912958, 0.019118, 6.575478], [3.847466, 1.803857, 5.351715], [7.666979, 7.919054, 15.601005], [7.668968, 5.271879, 16.245239], [5.747559, 7.013474, 17.101942], [5.743948, 4.471644, 18.03184], [7.667669, 6.178432, 18.786265], [3.822763, 3.577586, 19.718836], [3.846557, 6.095352, 0.901626], [5.775776, 7.778673, 1.691122], [5.775415, 5.220123, 2.583664], [3.854894, 6.932046, 3.500553], [3.851866, 4.399248, 4.167758], [5.738165, 6.005993, 14.298515], [7.680608, 7.678549, 13.213623], [3.835843, 5.166597, 12.467967], [5.766336, 6.859191, 11.645217], [5.759921, 4.305081, 10.698902], [3.837408, 6.009449, 9.869911], [5.759547, 7.709512, 9.051245], [5.759977, 5.159488, 8.13014], [7.682842, 6.866683, 7.270566], [3.83945, 4.321633, 6.572244], [5.771068, 6.102275, 5.349544], [1.910765, 3.570976, 15.552832], [1.951313, 1.027602, 16.227685], [7.66837, 2.704852, 17.115235], [7.667428, 0.181898, 18.033158], [1.898443, 1.868298, 18.812607], [5.748178, -0.714552, 19.696661], [5.776459, 1.790994, 0.915412], [7.696987, 3.484156, 1.696477], [7.698606, 0.918813, 2.59121], [5.774333, 2.633813, 3.494218], [5.776025, 0.100922, 4.167649], [7.676667, 1.707249, 14.314925], [1.911428, 3.384306, 13.155228], [5.765369, 0.867033, 12.483308], [7.681165, 2.553615, 11.618146], [7.681707, -0.000462, 10.707957], [5.757028, 1.708335, 9.868819], [7.682765, 3.409546, 9.045168], [7.683541, 0.855545, 8.138111], [1.916831, 2.568417, 7.266984], [5.762771, 0.020159, 6.573371], [7.692732, 1.80363, 5.355141], [3.823674, 7.869786, 15.553505], [3.825075, 5.308531, 16.19444], [1.900021, 7.013574, 17.101467], [1.903055, 4.471704, 18.032012], [3.822962, 6.159201, 18.83123], [7.666769, 3.577505, 19.700752], [7.7062, 6.095267, 0.901577], [1.932106, 7.788211, 1.700134], [1.931129, 5.219872, 2.593865], [7.69355, 6.933262, 3.499368], [7.700101, 4.402342, 4.168535], [1.927243, 6.005559, 14.298192], [3.837001, 7.698304, 13.154424], [7.680505, 5.166362, 12.477626], [1.90661, 6.859792, 11.645512], [1.915184, 4.305151, 10.698872], [7.682309, 6.008368, 9.868665], [1.916551, 7.708382, 9.051548], [1.918191, 5.160279, 8.128199], [3.841129, 6.869478, 7.266814], [7.680648, 4.318022, 6.57364], [1.925503, 6.103398, 5.357246]]}}, {"cell": "Σ5(210) tilt boundary with one Ga", "site": "in place of one Ir, 0.1 Å from site 3, 12 neighbours at 2.75–2.95 Å and the next at 3.84", "energy_from_the_grain_eV": -0.192, "k_mesh": [4, 4, 2], "energy_eV": -1043315.7090954611, "stress_GPa": [[3.9151, 0.0054, -0.1081], [0.0054, 4.4974, -0.3831], [-0.1081, -0.3831, -1.4969]], "total_site_moment_bohr_magnetons": 0.0, "start_made_by": "relaxation in the learned potential PET-OMat", "start_angstrom": {"symbols": ["Ir", "Ir", "Ir", "Ir", "Ir", "Ir", "Ir", "Ir", "Ir", "Ir", "Ir", "Ir", "Ir", "Ir", "Ir", "Ir", "Ir", "Ir", "Ir", "Ir", "Ir", "Ir", "Ir", "Ir", "Ir", "Ir", "Ir", "Ir", "Ir", "Ir", "Ir", "Ir", "Ir", "Ir", "Ir", "Ir", "Ir", "Ir", "Ir", "Ir", "Ir", "Ir", "Ir", "Ir", "Ir", "Ir", "Ir", "Ir", "Ir", "Ir", "Ir", "Ir", "Ir", "Ir", "Ir", "Ir", "Ir", "Ir", "Ir", "Ir", "Ir", "Ir", "Ir", "Ir", "Ir", "Ir", "Ir", "Ir", "Ir", "Ir", "Ir", "Ir", "Ir", "Ir", "Ir", "Ir", "Ir", "Ir", "Ir", "Ir", "Ir", "Ir", "Ir", "Ir", "Ir", "Ir", "Ir", "Ga"], "cell": [[7.6886, 0.0, 0.0], [0.0, 8.596116, 0.0], [1.890114, -0.787977, 19.69206]], "positions": [[5.746021, 3.511258, 15.556189], [5.750239, 0.95998, 16.215514], [3.826136, 2.679746, 17.138003], [3.826259, 0.121791, 18.035984], [5.749784, 1.815431, 18.803119], [9.588864, -0.766532, 19.709125], [1.935075, 1.736471, 0.914788], [3.85698, 3.431592, 1.680937], [3.86061, 0.883551, 2.595151], [1.932871, 2.620371, 3.501826], [1.934932, 0.061342, 4.163387], [3.829715, 1.738204, 14.344218], [5.756574, 3.445747, 13.155426], [1.911342, 0.91166, 12.464734], [3.835217, 2.613162, 11.618306], [3.837808, 0.060247, 10.688939], [1.912955, 1.766371, 9.865957], [3.835632, 3.472268, 9.047774], [3.839431, 0.923165, 8.110792], [5.758886, 2.616725, 7.285204], [1.913335, 0.095514, 6.573146], [3.846095, 1.807614, 5.381298], [7.670449, 7.808044, 15.555635], [7.67194, 5.257538, 16.215108], [5.747548, 6.978149, 17.133942], [5.749456, 4.422365, 18.028163], [7.66999, 6.114455, 18.800628], [3.825202, 3.5251, 19.691159], [3.855585, 6.033083, 0.903861], [5.779674, 7.737214, 1.673135], [5.778656, 5.177283, 2.58263], [3.857148, 6.902195, 3.467415], [3.870804, 4.347425, 4.16795], [5.751621, 6.035851, 14.345086], [7.680761, 7.745453, 13.154056], [3.834456, 5.212175, 12.476637], [5.755854, 6.911793, 11.622589], [5.757134, 4.360466, 10.693261], [3.833464, 6.060784, 9.877965], [5.756942, 7.776667, 9.053769], [5.758114, 5.217268, 8.121674], [7.677958, 6.928361, 7.30772], [3.848493, 4.385839, 6.566207], [5.76704, 6.106227, 5.376604], [1.905309, 3.512144, 15.554661], [1.904566, 0.960596, 16.215283], [7.671319, 2.679747, 17.131529], [7.670519, 0.124278, 18.027391], [1.901982, 1.815486, 18.803311], [5.750474, -0.766498, 19.709301], [5.779499, 1.739818, 0.900574], [7.701191, 3.431838, 1.680906], [7.696575, 0.883625, 2.595143], [5.777393, 2.591149, 3.489286], [5.779253, 0.041602, 4.167375], [7.674726, 1.737185, 14.34237], [1.91183, 3.441991, 13.152712], [5.755641, 0.913361, 12.47661], [7.6772, 2.612989, 11.618557], [7.675744, 0.060282, 10.688049], [5.757139, 1.768019, 9.881311], [7.679916, 3.472232, 9.047774], [7.678074, 0.923698, 8.110057], [1.914874, 2.642875, 7.274684], [5.757047, 0.08217, 6.570977], [7.688489, 1.806345, 5.381229], [3.825132, 7.811422, 15.557379], [3.827253, 5.259445, 16.216084], [1.905731, 6.977951, 17.134607], [1.902939, 4.422792, 18.029238], [3.826272, 6.116404, 18.809506], [7.669394, 3.533526, 19.705099], [7.703111, 6.033022, 0.903464], [1.934652, 7.722854, 1.699268], [1.93437, 5.14822, 2.578123], [7.698147, 6.902471, 3.467764], [7.687748, 4.34742, 4.169711], [1.908265, 6.036176, 14.345108], [3.831798, 7.744958, 13.154913], [7.676756, 5.212538, 12.476874], [1.911994, 6.915396, 11.612461], [1.91257, 4.353822, 10.705254], [7.68034, 6.061214, 9.877964], [1.913139, 7.762805, 9.031477], [1.913474, 5.189712, 8.123525], [3.838939, 6.928449, 7.306553], [7.665071, 4.385486, 6.567806], [1.921959, 6.155511, 5.379478]]}, "relaxed_by_dft_angstrom": {"symbols": ["Ir", "Ir", "Ir", "Ir", "Ir", "Ir", "Ir", "Ir", "Ir", "Ir", "Ir", "Ir", "Ir", "Ir", "Ir", "Ir", "Ir", "Ir", "Ir", "Ir", "Ir", "Ir", "Ir", "Ir", "Ir", "Ir", "Ir", "Ir", "Ir", "Ir", "Ir", "Ir", "Ir", "Ir", "Ir", "Ir", "Ir", "Ir", "Ir", "Ir", "Ir", "Ir", "Ir", "Ir", "Ir", "Ir", "Ir", "Ir", "Ir", "Ir", "Ir", "Ir", "Ir", "Ir", "Ir", "Ir", "Ir", "Ir", "Ir", "Ir", "Ir", "Ir", "Ir", "Ir", "Ir", "Ir", "Ir", "Ir", "Ir", "Ir", "Ir", "Ir", "Ir", "Ir", "Ir", "Ir", "Ir", "Ir", "Ir", "Ir", "Ir", "Ir", "Ir", "Ir", "Ir", "Ir", "Ir", "Ga"], "cell": [[7.6886, 0.0, 0.0], [0.0, 8.596116, 0.0], [1.890114, -0.787977, 19.69206]], "positions": [[5.745266, 3.508954, 15.557784], [5.751428, 0.959927, 16.215431], [3.824382, 2.679483, 17.14048], [3.825234, 0.123185, 18.035773], [5.749084, 1.816731, 18.805997], [9.588818, -0.765263, 19.712796], [1.933805, 1.739334, 0.909668], [3.851029, 3.435281, 1.685981], [3.859098, 0.8858, 2.592659], [1.931699, 2.620536, 3.494734], [1.93437, 0.063224, 4.167838], [3.830272, 1.733167, 14.338458], [5.757741, 3.444549, 13.157394], [1.911655, 0.914163, 12.463681], [3.835874, 2.614203, 11.617491], [3.837477, 0.059642, 10.686587], [1.914171, 1.765725, 9.870081], [3.832457, 3.47207, 9.0427], [3.839266, 0.922632, 8.111458], [5.759896, 2.619291, 7.281319], [1.913867, 0.085461, 6.566986], [3.843382, 1.797288, 5.378212], [7.670405, 7.804233, 15.557458], [7.669761, 5.256586, 16.213766], [5.745563, 6.980286, 17.13796], [5.748543, 4.422454, 18.027642], [7.668568, 6.112388, 18.803783], [3.824612, 3.528774, 19.69176], [3.851208, 6.0346, 0.904702], [5.778546, 7.738757, 1.673421], [5.777473, 5.178635, 2.572174], [3.87037, 6.902095, 3.464535], [3.879183, 4.342476, 4.174438], [5.75261, 6.032613, 14.34136], [7.68095, 7.747708, 13.154197], [3.836211, 5.21181, 12.476257], [5.757055, 6.910368, 11.617843], [5.757934, 4.359403, 10.691976], [3.831858, 6.060465, 9.876849], [5.757834, 7.7734, 9.052684], [5.759275, 5.216651, 8.136384], [7.667369, 6.925682, 7.30769], [3.860231, 4.377687, 6.563337], [5.767591, 6.113348, 5.384607], [1.903878, 3.507135, 15.556628], [1.901321, 0.959516, 16.215822], [7.670408, 2.682484, 17.135527], [7.669118, 0.126128, 18.028769], [1.900487, 1.81692, 18.806676], [5.748515, -0.765174, 19.713384], [5.77844, 1.743608, 0.901171], [7.704949, 3.435427, 1.686768], [7.695234, 0.885018, 2.593268], [5.776287, 2.595255, 3.49263], [5.777814, 0.049695, 4.166468], [7.676251, 1.731936, 14.340486], [1.913554, 3.446042, 13.152538], [5.757062, 0.912933, 12.474017], [7.678061, 2.614371, 11.617513], [7.678154, 0.059743, 10.684864], [5.757848, 1.76887, 9.87674], [7.684514, 3.471773, 9.043723], [7.680152, 0.923269, 8.11186], [1.91594, 2.638436, 7.273735], [5.759096, 0.087644, 6.570638], [7.692846, 1.796898, 5.377438], [3.824398, 7.809337, 15.558355], [3.826588, 5.259211, 16.216087], [1.905578, 6.979087, 17.138394], [1.901495, 4.424112, 18.030351], [3.825637, 6.117153, 18.812625], [7.668537, 3.537124, 19.709674], [7.705796, 6.034463, 0.904415], [1.933511, 7.721722, 1.706876], [1.933601, 5.153498, 2.602904], [7.683526, 6.901735, 3.46573], [7.677072, 4.341949, 4.175816], [1.909026, 6.030833, 14.343175], [3.834274, 7.746117, 13.155449], [7.676911, 5.211736, 12.478332], [1.912598, 6.915208, 11.611518], [1.913814, 4.354895, 10.703377], [7.684039, 6.060426, 9.877558], [1.914294, 7.757306, 9.027077], [1.91415, 5.191934, 8.098815], [3.852288, 6.925973, 7.306612], [7.656594, 4.37713, 6.564554], [1.923793, 6.181259, 5.369073]]}}, {"cell": "clean Σ9(221) tilt boundary", "k_mesh": [4, 4, 2], "energy_eV": -1147066.0286513057, "stress_GPa": [[1.8334, -0.0, -0.0], [-0.0, 0.2645, -0.0], [-0.0, -0.0, -0.5815]], "total_site_moment_bohr_magnetons": 0.0, "start_made_by": "relaxation in the learned potential PET-OMat", "start_angstrom": {"symbols": ["Ir", "Ir", "Ir", "Ir", "Ir", "Ir", "Ir", "Ir", "Ir", "Ir", "Ir", "Ir", "Ir", "Ir", "Ir", "Ir", "Ir", "Ir", "Ir", "Ir", "Ir", "Ir", "Ir", "Ir", "Ir", "Ir", "Ir", "Ir", "Ir", "Ir", "Ir", "Ir", "Ir", "Ir", "Ir", "Ir", "Ir", "Ir", "Ir", "Ir", "Ir", "Ir", "Ir", "Ir", "Ir", "Ir", "Ir", "Ir", "Ir", "Ir", "Ir", "Ir", "Ir", "Ir", "Ir", "Ir", "Ir", "Ir", "Ir", "Ir", "Ir", "Ir", "Ir", "Ir", "Ir", "Ir", "Ir", "Ir", "Ir", "Ir", "Ir", "Ir", "Ir", "Ir", "Ir", "Ir", "Ir", "Ir", "Ir", "Ir", "Ir", "Ir", "Ir", "Ir", "Ir", "Ir", "Ir", "Ir", "Ir", "Ir", "Ir", "Ir", "Ir", "Ir", "Ir", "Ir"], "cell": [[8.154992, 0.0, -0.0], [-0.0, 8.154992, -0.0], [0.0, 0.0, 21.099792]], "positions": [[0.678684, 7.547526, 16.382604], [2.037849, 1.568102, 17.001145], [0.678684, 3.905621, 17.550378], [2.037849, 6.122814, 18.220064], [0.678684, 0.233562, 18.90288], [2.037849, 2.520916, 19.515899], [0.678684, 4.768518, 20.141892], [2.037849, 7.015633, 20.797578], [0.678684, 1.164961, 0.329285], [2.037849, 3.412075, 0.98497], [0.678684, 5.659678, 1.610963], [2.037849, 7.947032, 2.223982], [0.678684, 2.05778, 2.906798], [2.037849, 4.274973, 3.576485], [0.678684, 6.612492, 4.125717], [2.037849, 0.633068, 4.744258], [2.037849, 3.47003, 15.294155], [0.678684, 5.645598, 14.675613], [2.037849, 7.983117, 14.126381], [0.678684, 2.045318, 13.456694], [2.037849, 4.311058, 12.773879], [0.678684, 6.598411, 12.160859], [2.037849, 0.691023, 11.534866], [0.678684, 2.938137, 10.879181], [2.037849, 5.242457, 10.247682], [0.678684, 7.489571, 9.591996], [2.037849, 1.582182, 8.966003], [0.678684, 3.869536, 8.352984], [2.037849, 6.135276, 7.670168], [0.678684, 0.197477, 7.000481], [2.037849, 2.534996, 6.451249], [0.678684, 4.710563, 5.832708], [3.397014, 7.547526, 16.382604], [4.75618, 1.568102, 17.001145], [3.397014, 3.905621, 17.550378], [4.75618, 6.122814, 18.220064], [3.397014, 0.233562, 18.90288], [4.75618, 2.520916, 19.515899], [3.397014, 4.768518, 20.141892], [4.75618, 7.015633, 20.797578], [3.397014, 1.164961, 0.329285], [4.75618, 3.412075, 0.98497], [3.397014, 5.659678, 1.610963], [4.75618, 7.947032, 2.223982], [3.397014, 2.05778, 2.906798], [4.75618, 4.274973, 3.576485], [3.397014, 6.612492, 4.125717], [4.75618, 0.633068, 4.744258], [4.75618, 3.47003, 15.294155], [3.397014, 5.645598, 14.675613], [4.75618, 7.983117, 14.126381], [3.397014, 2.045318, 13.456694], [4.75618, 4.311058, 12.773879], [3.397014, 6.598411, 12.160859], [4.75618, 0.691023, 11.534866], [3.397014, 2.938137, 10.879181], [4.75618, 5.242457, 10.247682], [3.397014, 7.489571, 9.591996], [4.75618, 1.582182, 8.966003], [3.397014, 3.869536, 8.352984], [4.75618, 6.135276, 7.670168], [3.397014, 0.197477, 7.000481], [4.75618, 2.534996, 6.451249], [3.397014, 4.710563, 5.832708], [6.115345, 7.547526, 16.382604], [7.47451, 1.568102, 17.001145], [6.115345, 3.905621, 17.550378], [7.47451, 6.122814, 18.220064], [6.115345, 0.233562, 18.90288], [7.47451, 2.520916, 19.515899], [6.115345, 4.768518, 20.141892], [7.47451, 7.015633, 20.797578], [6.115345, 1.164961, 0.329285], [7.47451, 3.412075, 0.98497], [6.115345, 5.659678, 1.610963], [7.47451, 7.947032, 2.223982], [6.115345, 2.05778, 2.906798], [7.47451, 4.274973, 3.576485], [6.115345, 6.612492, 4.125717], [7.47451, 0.633068, 4.744258], [7.47451, 3.47003, 15.294155], [6.115345, 5.645598, 14.675613], [7.47451, 7.983117, 14.126381], [6.115345, 2.045318, 13.456694], [7.47451, 4.311058, 12.773879], [6.115345, 6.598411, 12.160859], [7.47451, 0.691023, 11.534866], [6.115345, 2.938137, 10.879181], [7.47451, 5.242457, 10.247682], [6.115345, 7.489571, 9.591996], [7.47451, 1.582182, 8.966003], [6.115345, 3.869536, 8.352984], [7.47451, 6.135276, 7.670168], [6.115345, 0.197477, 7.000481], [7.47451, 2.534996, 6.451249], [6.115345, 4.710563, 5.832708]]}, "relaxed_by_dft_angstrom": {"symbols": ["Ir", "Ir", "Ir", "Ir", "Ir", "Ir", "Ir", "Ir", "Ir", "Ir", "Ir", "Ir", "Ir", "Ir", "Ir", "Ir", "Ir", "Ir", "Ir", "Ir", "Ir", "Ir", "Ir", "Ir", "Ir", "Ir", "Ir", "Ir", "Ir", "Ir", "Ir", "Ir", "Ir", "Ir", "Ir", "Ir", "Ir", "Ir", "Ir", "Ir", "Ir", "Ir", "Ir", "Ir", "Ir", "Ir", "Ir", "Ir", "Ir", "Ir", "Ir", "Ir", "Ir", "Ir", "Ir", "Ir", "Ir", "Ir", "Ir", "Ir", "Ir", "Ir", "Ir", "Ir", "Ir", "Ir", "Ir", "Ir", "Ir", "Ir", "Ir", "Ir", "Ir", "Ir", "Ir", "Ir", "Ir", "Ir", "Ir", "Ir", "Ir", "Ir", "Ir", "Ir", "Ir", "Ir", "Ir", "Ir", "Ir", "Ir", "Ir", "Ir", "Ir", "Ir", "Ir", "Ir"], "cell": [[8.154992, 0.0, 0.0], [0.0, 8.154992, 0.0], [0.0, 0.0, 21.099792]], "positions": [[0.678684, 7.545888, 16.38492], [2.037849, 1.570684, 17.001406], [0.678684, 3.912919, 17.555837], [2.037849, 6.133328, 18.237597], [0.678684, 0.245421, 18.905398], [2.037849, 2.519576, 19.513213], [0.678684, 4.77002, 20.144828], [2.037849, 7.016906, 20.796733], [0.678684, 1.163688, 0.330129], [2.037849, 3.410573, 0.982035], [0.678684, 5.661018, 1.613649], [2.037849, 7.935173, 2.221464], [0.678684, 2.047265, 2.889265], [2.037849, 4.267675, 3.571025], [0.678684, 6.609909, 4.125457], [2.037849, 0.634706, 4.741943], [2.037849, 3.468392, 15.291839], [0.678684, 5.64818, 14.675353], [2.037849, 7.990415, 14.120921], [0.678684, 2.055832, 13.439161], [2.037849, 4.322917, 12.77136], [0.678684, 6.597072, 12.163545], [2.037849, 0.692524, 11.531931], [0.678684, 2.93941, 10.880025], [2.037849, 5.241184, 10.246837], [0.678684, 7.488069, 9.594932], [2.037849, 1.583522, 8.963317], [0.678684, 3.857677, 8.355502], [2.037849, 6.124761, 7.687701], [0.678684, 0.190179, 7.005941], [2.037849, 2.532413, 6.45151], [0.678684, 4.712202, 5.835024], [3.397014, 7.545888, 16.38492], [4.75618, 1.570684, 17.001406], [3.397014, 3.912919, 17.555837], [4.75618, 6.133328, 18.237597], [3.397014, 0.245421, 18.905398], [4.75618, 2.519576, 19.513213], [3.397014, 4.77002, 20.144828], [4.75618, 7.016906, 20.796733], [3.397014, 1.163688, 0.330129], [4.75618, 3.410573, 0.982035], [3.397014, 5.661018, 1.613649], [4.75618, 7.935173, 2.221464], [3.397014, 2.047265, 2.889265], [4.75618, 4.267675, 3.571025], [3.397014, 6.609909, 4.125457], [4.75618, 0.634706, 4.741943], [4.75618, 3.468392, 15.291839], [3.397014, 5.64818, 14.675353], [4.75618, 7.990415, 14.120921], [3.397014, 2.055832, 13.439161], [4.75618, 4.322917, 12.77136], [3.397014, 6.597072, 12.163545], [4.75618, 0.692524, 11.531931], [3.397014, 2.93941, 10.880025], [4.75618, 5.241184, 10.246837], [3.397014, 7.488069, 9.594932], [4.75618, 1.583522, 8.963317], [3.397014, 3.857677, 8.355502], [4.75618, 6.124761, 7.687701], [3.397014, 0.190179, 7.005941], [4.75618, 2.532413, 6.45151], [3.397014, 4.712202, 5.835024], [6.115345, 7.545888, 16.38492], [7.47451, 1.570684, 17.001406], [6.115345, 3.912919, 17.555837], [7.47451, 6.133328, 18.237597], [6.115345, 0.245421, 18.905398], [7.47451, 2.519576, 19.513213], [6.115345, 4.77002, 20.144828], [7.47451, 7.016906, 20.796733], [6.115345, 1.163688, 0.330129], [7.47451, 3.410573, 0.982035], [6.115345, 5.661018, 1.613649], [7.47451, 7.935173, 2.221464], [6.115345, 2.047265, 2.889265], [7.47451, 4.267675, 3.571025], [6.115345, 6.609909, 4.125457], [7.47451, 0.634706, 4.741943], [7.47451, 3.468392, 15.291839], [6.115345, 5.64818, 14.675353], [7.47451, 7.990415, 14.120921], [6.115345, 2.055832, 13.439161], [7.47451, 4.322917, 12.77136], [6.115345, 6.597072, 12.163545], [7.47451, 0.692524, 11.531931], [6.115345, 2.93941, 10.880025], [7.47451, 5.241184, 10.246837], [6.115345, 7.488069, 9.594932], [7.47451, 1.583522, 8.963317], [6.115345, 3.857677, 8.355502], [7.47451, 6.124761, 7.687701], [6.115345, 0.190179, 7.005941], [7.47451, 2.532413, 6.45151], [6.115345, 4.712202, 5.835024]]}}, {"cell": "Σ9(221) tilt boundary with one Ga", "site": "in place of one Ir, 0.1 Å from site 2, with like sites only 2.72 Å apart, 10 neighbours at 2.52–2.82 Å and the next at 3.32", "energy_from_the_grain_eV": -0.314, "k_mesh": [4, 4, 2], "energy_eV": -1138908.3617062748, "stress_GPa": [[1.8514, -0.0, -0.0], [-0.0, 0.2277, 0.1673], [-0.0, 0.1673, -0.5409]], "total_site_moment_bohr_magnetons": 0.0, "start_made_by": "relaxation in the learned potential PET-OMat", "start_angstrom": {"symbols": ["Ir", "Ir", "Ir", "Ir", "Ir", "Ir", "Ir", "Ir", "Ir", "Ir", "Ir", "Ir", "Ir", "Ir", "Ir", "Ir", "Ir", "Ir", "Ir", "Ir", "Ir", "Ir", "Ir", "Ir", "Ir", "Ir", "Ir", "Ir", "Ir", "Ir", "Ir", "Ir", "Ir", "Ir", "Ir", "Ir", "Ir", "Ir", "Ir", "Ir", "Ir", "Ir", "Ir", "Ir", "Ir", "Ir", "Ir", "Ir", "Ir", "Ir", "Ir", "Ir", "Ir", "Ir", "Ir", "Ir", "Ir", "Ir", "Ir", "Ir", "Ir", "Ir", "Ir", "Ir", "Ir", "Ir", "Ir", "Ir", "Ir", "Ir", "Ir", "Ir", "Ir", "Ir", "Ir", "Ir", "Ir", "Ir", "Ir", "Ir", "Ir", "Ga", "Ir", "Ir", "Ir", "Ir", "Ir", "Ir", "Ir", "Ir", "Ir", "Ir", "Ir", "Ir", "Ir", "Ir"], "cell": [[8.154992, 0.0, 0.0], [0.0, 8.154992, 0.0], [0.0, 0.0, 21.099792]], "positions": [[0.674623, 7.549177, 16.389963], [2.038793, 1.56874, 17.005041], [0.674629, 3.908838, 17.550994], [2.038793, 6.12878, 18.240516], [0.681115, 0.241473, 18.912196], [2.038793, 2.517206, 19.51676], [0.678275, 4.769108, 20.146008], [2.038793, 7.013309, 20.800827], [0.680717, 1.161709, 0.336994], [2.038793, 3.410441, 0.984806], [0.679325, 5.659501, 1.617161], [2.038793, 7.933936, 2.225991], [0.68025, 2.048373, 2.894191], [2.038793, 4.267275, 3.575482], [0.67925, 6.611402, 4.127105], [2.038793, 0.635585, 4.747744], [2.038793, 3.468716, 15.291503], [0.695292, 5.652724, 14.66841], [2.038793, 7.992805, 14.130635], [0.677497, 2.068221, 13.439577], [2.038793, 4.3034, 12.777026], [0.673752, 6.604246, 12.177719], [2.038793, 0.695557, 11.536597], [0.678297, 2.947187, 10.875257], [2.038793, 5.250371, 10.255695], [0.678977, 7.497033, 9.599112], [2.038793, 1.603572, 8.98348], [0.678515, 3.86935, 8.35613], [2.038793, 6.133981, 7.69332], [0.68286, 0.19916, 7.012556], [2.038793, 2.536677, 6.458062], [0.680987, 4.718375, 5.838489], [3.402963, 7.549177, 16.389963], [4.753119, 1.576487, 17.02238], [3.402957, 3.908838, 17.550994], [4.76001, 6.130018, 18.232144], [3.396472, 0.241473, 18.912196], [4.754328, 2.516558, 19.524571], [3.399311, 4.769108, 20.146008], [4.758552, 7.014759, 20.798318], [3.39687, 1.161709, 0.336994], [4.756791, 3.410397, 0.987676], [3.398262, 5.659501, 1.617161], [4.757321, 7.93475, 2.224811], [3.397337, 2.048373, 2.894191], [4.757033, 4.265252, 3.57909], [3.398336, 6.611402, 4.127105], [4.758416, 0.634654, 4.748441], [4.775935, 3.470495, 15.293963], [3.382295, 5.652724, 14.66841], [4.738969, 8.01292, 14.128986], [3.40009, 2.068221, 13.439577], [4.759164, 4.33648, 12.763239], [3.403834, 6.604246, 12.177719], [4.759695, 0.698642, 11.5372], [3.39929, 2.947187, 10.875257], [4.760758, 5.2571, 10.252711], [3.398609, 7.497033, 9.599112], [4.75696, 1.595185, 8.962569], [3.399071, 3.86935, 8.35613], [4.755254, 6.131452, 7.689535], [3.394726, 0.19916, 7.012556], [4.757312, 2.541024, 6.450823], [3.396599, 4.718375, 5.838489], [6.116289, 7.566463, 16.36653], [7.47946, 1.576487, 17.02238], [6.116289, 3.894437, 17.576488], [7.472568, 6.130018, 18.232144], [6.116289, 0.245905, 18.905935], [7.47825, 2.516558, 19.524571], [6.116289, 4.769303, 20.149051], [7.474026, 7.014759, 20.798318], [6.116289, 1.161534, 0.333318], [7.475788, 3.410397, 0.987676], [6.116289, 5.659763, 1.618218], [7.475257, 7.93475, 2.224811], [6.116289, 2.046898, 2.89304], [7.475546, 4.265252, 3.57909], [6.116289, 6.610576, 4.127132], [7.474162, 0.634654, 4.748441], [7.456643, 3.470495, 15.293963], [6.116289, 5.642107, 14.761938], [7.493609, 8.01292, 14.128986], [6.116289, 2.078299, 13.441757], [7.473414, 4.33648, 12.763239], [6.116289, 6.603536, 12.186734], [7.472883, 0.698642, 11.5372], [6.116289, 2.947028, 10.889574], [7.47182, 5.2571, 10.252711], [6.116289, 7.504806, 9.583437], [7.475619, 1.595185, 8.962569], [6.116289, 3.867384, 8.361689], [7.477324, 6.131452, 7.689535], [6.116289, 0.200587, 7.023199], [7.475266, 2.541024, 6.450823], [6.116289, 4.719469, 5.839998]]}, "relaxed_by_dft_angstrom": {"symbols": ["Ir", "Ir", "Ir", "Ir", "Ir", "Ir", "Ir", "Ir", "Ir", "Ir", "Ir", "Ir", "Ir", "Ir", "Ir", "Ir", "Ir", "Ir", "Ir", "Ir", "Ir", "Ir", "Ir", "Ir", "Ir", "Ir", "Ir", "Ir", "Ir", "Ir", "Ir", "Ir", "Ir", "Ir", "Ir", "Ir", "Ir", "Ir", "Ir", "Ir", "Ir", "Ir", "Ir", "Ir", "Ir", "Ir", "Ir", "Ir", "Ir", "Ir", "Ir", "Ir", "Ir", "Ir", "Ir", "Ir", "Ir", "Ir", "Ir", "Ir", "Ir", "Ir", "Ir", "Ir", "Ir", "Ir", "Ir", "Ir", "Ir", "Ir", "Ir", "Ir", "Ir", "Ir", "Ir", "Ir", "Ir", "Ir", "Ir", "Ir", "Ir", "Ga", "Ir", "Ir", "Ir", "Ir", "Ir", "Ir", "Ir", "Ir", "Ir", "Ir", "Ir", "Ir", "Ir", "Ir"], "cell": [[8.154992, 0.0, 0.0], [0.0, 8.154992, 0.0], [0.0, 0.0, 21.099792]], "positions": [[0.680422, 7.547472, 16.396375], [2.038793, 1.567059, 16.999244], [0.677224, 3.907615, 17.556782], [2.038793, 6.124856, 18.239115], [0.681336, 0.240427, 18.916852], [2.038793, 2.517571, 19.513423], [0.67951, 4.769679, 20.148754], [2.038793, 7.012143, 20.79984], [0.680956, 1.163008, 0.335645], [2.038793, 3.408657, 0.985548], [0.679947, 5.659481, 1.618317], [2.038793, 7.935038, 2.225515], [0.679382, 2.049715, 2.896023], [2.038793, 4.269765, 3.574939], [0.679451, 6.61201, 4.126831], [2.038793, 0.635779, 4.746082], [2.038793, 3.474695, 15.29293], [0.705101, 5.660889, 14.662658], [2.038793, 7.994806, 14.136571], [0.673965, 2.066273, 13.437974], [2.038793, 4.29854, 12.775884], [0.673176, 6.603941, 12.170835], [2.038793, 0.694032, 11.541583], [0.680902, 2.947017, 10.876513], [2.038793, 5.250426, 10.254389], [0.677917, 7.497084, 9.599967], [2.038793, 1.599676, 8.981463], [0.679404, 3.871703, 8.357251], [2.038793, 6.136094, 7.693666], [0.685273, 0.200892, 7.008986], [2.038793, 2.53805, 6.457298], [0.679981, 4.71972, 5.838051], [3.397164, 7.547472, 16.396375], [4.749393, 1.575378, 17.010337], [3.400362, 3.907615, 17.556782], [4.761524, 6.1275, 18.230779], [3.39625, 0.240427, 18.916852], [4.75438, 2.517363, 19.522832], [3.398076, 4.769679, 20.148754], [4.760818, 7.016382, 20.799408], [3.39663, 1.163008, 0.335645], [4.757712, 3.41044, 0.986885], [3.397639, 5.659481, 1.618317], [4.75738, 7.937071, 2.226037], [3.398205, 2.049715, 2.896023], [4.758314, 4.268023, 3.575889], [3.398135, 6.61201, 4.126831], [4.757174, 0.635065, 4.750473], [4.774024, 3.473896, 15.296234], [3.372485, 5.660889, 14.662658], [4.742225, 8.008853, 14.138923], [3.403621, 2.066273, 13.437974], [4.760653, 4.333959, 12.763896], [3.40441, 6.603941, 12.170835], [4.759082, 0.701523, 11.537406], [3.396684, 2.947017, 10.876513], [4.764573, 5.256375, 10.254367], [3.39967, 7.497084, 9.599967], [4.757602, 1.594496, 8.962492], [3.398183, 3.871703, 8.357251], [4.754273, 6.135127, 7.684018], [3.392313, 0.200892, 7.008986], [4.758456, 2.542328, 6.456145], [3.397605, 4.71972, 5.838051], [6.116289, 7.547263, 16.367374], [7.483185, 1.575378, 17.010337], [6.116289, 3.890291, 17.580524], [7.471054, 6.1275, 18.230779], [6.116289, 0.244398, 18.894399], [7.478198, 2.517363, 19.522832], [6.116289, 4.76855, 20.147458], [7.47176, 7.016382, 20.799408], [6.116289, 1.160183, 0.329553], [7.474867, 3.41044, 0.986885], [6.116289, 5.659083, 1.617494], [7.475199, 7.937071, 2.226037], [6.116289, 2.046264, 2.894744], [7.474265, 4.268023, 3.575889], [6.116289, 6.610533, 4.126586], [7.475405, 0.635065, 4.750473], [7.458555, 3.473896, 15.296234], [6.116289, 5.62133, 14.749272], [7.490353, 8.008853, 14.138923], [6.116289, 2.072347, 13.453424], [7.471925, 4.333959, 12.763896], [6.116289, 6.614563, 12.186982], [7.473496, 0.701523, 11.537406], [6.116289, 2.945892, 10.889969], [7.468006, 5.256375, 10.254367], [6.116289, 7.510078, 9.583052], [7.474976, 1.594496, 8.962492], [6.116289, 3.872143, 8.366115], [7.478305, 6.135127, 7.684018], [6.116289, 0.201788, 7.024455], [7.474122, 2.542328, 6.456145], [6.116289, 4.719244, 5.841403]]}}, {"cell": "Σ9(221) tilt boundary with one Ga", "site": "in place of one Ir, 0.1 Å from site 6, with like sites only 2.70 Å apart, 12 neighbours at 2.63–2.78 Å and the next at 3.77", "energy_from_the_grain_eV": -0.132, "k_mesh": [4, 4, 2], "energy_eV": -1138908.1797581126, "stress_GPa": [[1.8883, -0.0, -0.0], [-0.0, 0.3016, -0.2432], [-0.0, -0.2432, -0.5724]], "total_site_moment_bohr_magnetons": 0.0, "start_made_by": "relaxation in the learned potential PET-OMat", "start_angstrom": {"symbols": ["Ir", "Ir", "Ir", "Ir", "Ir", "Ir", "Ir", "Ir", "Ir", "Ir", "Ga", "Ir", "Ir", "Ir", "Ir", "Ir", "Ir", "Ir", "Ir", "Ir", "Ir", "Ir", "Ir", "Ir", "Ir", "Ir", "Ir", "Ir", "Ir", "Ir", "Ir", "Ir", "Ir", "Ir", "Ir", "Ir", "Ir", "Ir", "Ir", "Ir", "Ir", "Ir", "Ir", "Ir", "Ir", "Ir", "Ir", "Ir", "Ir", "Ir", "Ir", "Ir", "Ir", "Ir", "Ir", "Ir", "Ir", "Ir", "Ir", "Ir", "Ir", "Ir", "Ir", "Ir", "Ir", "Ir", "Ir", "Ir", "Ir", "Ir", "Ir", "Ir", "Ir", "Ir", "Ir", "Ir", "Ir", "Ir", "Ir", "Ir", "Ir", "Ir", "Ir", "Ir", "Ir", "Ir", "Ir", "Ir", "Ir", "Ir", "Ir", "Ir", "Ir", "Ir", "Ir", "Ir"], "cell": [[8.154992, 0.0, 0.0], [0.0, 8.154992, 0.0], [0.0, 0.0, 21.099792]], "positions": [[0.679628, 7.550714, 16.388168], [2.038007, 1.573726, 16.999911], [0.679628, 3.923245, 17.561336], [2.040117, 6.136648, 18.235762], [0.679628, 0.248321, 18.910142], [2.038689, 2.516051, 19.517708], [0.679628, 4.767376, 20.133757], [2.039654, 7.016304, 20.789651], [0.679628, 1.156571, 0.336503], [2.038383, 3.400312, 0.98348], [0.679628, 5.643201, 1.672254], [2.048878, 7.944708, 2.220486], [0.679628, 2.049052, 2.890556], [2.042828, 4.240137, 3.600989], [0.679628, 6.607235, 4.117639], [2.037428, 0.6317, 4.745381], [2.036788, 3.476855, 15.298289], [0.679628, 5.656643, 14.677801], [2.039216, 7.998602, 14.124715], [0.679628, 2.06425, 13.443183], [2.039165, 4.331147, 12.776208], [0.679628, 6.60612, 12.167394], [2.038636, 0.702784, 11.536861], [0.679628, 2.950269, 10.884821], [2.038484, 5.250262, 10.249997], [0.679628, 7.49939, 9.600873], [2.039382, 1.596453, 8.968301], [0.679628, 3.868312, 8.355448], [2.03688, 6.138599, 7.693907], [0.679628, 0.208708, 7.019568], [2.039509, 2.542598, 6.450289], [0.679628, 4.721656, 5.83485], [3.400281, 7.551616, 16.383917], [4.757124, 1.574382, 17.029193], [3.397534, 3.914778, 17.562246], [4.757124, 6.13463, 18.244273], [3.399641, 0.24554, 18.901544], [4.757124, 2.530023, 19.52321], [3.390737, 4.774251, 20.160655], [4.757124, 7.029098, 20.812256], [3.400187, 1.154607, 0.33076], [4.757124, 3.413815, 0.989128], [3.387395, 5.655753, 1.619113], [4.757124, 7.923131, 2.228937], [3.400441, 2.045907, 2.894897], [4.757124, 4.239819, 3.586424], [3.388195, 6.601987, 4.115858], [4.757124, 0.620726, 4.749735], [4.757124, 3.472156, 15.299311], [3.398131, 5.654965, 14.678801], [4.757124, 7.994865, 14.119514], [3.398913, 2.063935, 13.445286], [4.757124, 4.33102, 12.776616], [3.397495, 6.605284, 12.166292], [4.757124, 0.701353, 11.534373], [3.397941, 2.949036, 10.885965], [4.757124, 5.250487, 10.250786], [3.398481, 7.499409, 9.599217], [4.757124, 1.596044, 8.966188], [3.397904, 3.865688, 8.36028], [4.757124, 6.136512, 7.691182], [3.396595, 0.204885, 7.014106], [4.757124, 2.543057, 6.446776], [3.400156, 4.730659, 5.847103], [6.113966, 7.551616, 16.383917], [7.47624, 1.573726, 16.999911], [6.116714, 3.914778, 17.562246], [7.47413, 6.136648, 18.235762], [6.114607, 0.24554, 18.901544], [7.475559, 2.516051, 19.517708], [6.12351, 4.774251, 20.160655], [7.474593, 7.016304, 20.789651], [6.11406, 1.154607, 0.33076], [7.475865, 3.400312, 0.98348], [6.126852, 5.655753, 1.619113], [7.46537, 7.944708, 2.220486], [6.113806, 2.045907, 2.894897], [7.47142, 4.240137, 3.600989], [6.126052, 6.601987, 4.115858], [7.476819, 0.6317, 4.745381], [7.47746, 3.476855, 15.298289], [6.116116, 5.654965, 14.678801], [7.475032, 7.998602, 14.124715], [6.115334, 2.063935, 13.445286], [7.475083, 4.331147, 12.776208], [6.116753, 6.605284, 12.166292], [7.475612, 0.702784, 11.536861], [6.116306, 2.949036, 10.885965], [7.475763, 5.250262, 10.249997], [6.115766, 7.499409, 9.599217], [7.474865, 1.596453, 8.968301], [6.116343, 3.865688, 8.36028], [7.477367, 6.138599, 7.693907], [6.117652, 0.204885, 7.014106], [7.474738, 2.542598, 6.450289], [6.114092, 4.730659, 5.847103]]}, "relaxed_by_dft_angstrom": {"symbols": ["Ir", "Ir", "Ir", "Ir", "Ir", "Ir", "Ir", "Ir", "Ir", "Ir", "Ga", "Ir", "Ir", "Ir", "Ir", "Ir", "Ir", "Ir", "Ir", "Ir", "Ir", "Ir", "Ir", "Ir", "Ir", "Ir", "Ir", "Ir", "Ir", "Ir", "Ir", "Ir", "Ir", "Ir", "Ir", "Ir", "Ir", "Ir", "Ir", "Ir", "Ir", "Ir", "Ir", "Ir", "Ir", "Ir", "Ir", "Ir", "Ir", "Ir", "Ir", "Ir", "Ir", "Ir", "Ir", "Ir", "Ir", "Ir", "Ir", "Ir", "Ir", "Ir", "Ir", "Ir", "Ir", "Ir", "Ir", "Ir", "Ir", "Ir", "Ir", "Ir", "Ir", "Ir", "Ir", "Ir", "Ir", "Ir", "Ir", "Ir", "Ir", "Ir", "Ir", "Ir", "Ir", "Ir", "Ir", "Ir", "Ir", "Ir", "Ir", "Ir", "Ir", "Ir", "Ir", "Ir"], "cell": [[8.154992, 0.0, 0.0], [0.0, 8.154992, 0.0], [0.0, 0.0, 21.099792]], "positions": [[0.679628, 7.544437, 16.391919], [2.038673, 1.569645, 16.995296], [0.679628, 3.919676, 17.56108], [2.038527, 6.131775, 18.232566], [0.679628, 0.247148, 18.908743], [2.037982, 2.510694, 19.518411], [0.679628, 4.763987, 20.14303], [2.032227, 7.011528, 20.791414], [0.679628, 1.152684, 0.338067], [2.037413, 3.395274, 0.983086], [0.679628, 5.622952, 1.680368], [2.045016, 7.938627, 2.219663], [0.679628, 2.047733, 2.892438], [2.040667, 4.238583, 3.606423], [0.679628, 6.600698, 4.1167], [2.037918, 0.625658, 4.747072], [2.038745, 3.481388, 15.299], [0.679628, 5.659554, 14.673437], [2.038516, 8.003697, 14.12818], [0.679628, 2.068957, 13.447461], [2.038576, 4.334197, 12.773904], [0.679628, 6.610068, 12.166373], [2.038133, 0.707156, 11.538054], [0.679628, 2.95349, 10.883419], [2.039526, 5.255244, 10.249737], [0.679628, 7.505839, 9.601289], [2.038989, 1.60099, 8.96873], [0.679628, 3.872861, 8.355738], [2.036827, 6.14605, 7.692642], [0.679628, 0.214323, 7.015481], [2.037582, 2.548492, 6.444355], [0.679628, 4.730599, 5.842576], [3.400737, 7.544229, 16.386037], [4.757124, 1.571901, 17.028644], [3.396686, 3.907856, 17.564767], [4.757124, 6.126916, 18.244524], [3.401192, 0.241701, 18.899815], [4.757124, 2.527791, 19.523218], [3.392549, 4.770346, 20.164856], [4.757124, 7.022912, 20.809657], [3.402754, 1.144761, 0.331564], [4.757124, 3.412792, 0.993192], [3.377228, 5.650828, 1.619527], [4.757124, 7.917235, 2.224695], [3.39958, 2.042272, 2.891115], [4.757124, 4.232512, 3.595781], [3.387705, 6.598224, 4.107779], [4.757124, 0.6182, 4.748061], [4.757124, 3.475276, 15.298559], [3.398328, 5.658289, 14.675896], [4.757124, 8.001976, 14.122304], [3.399164, 2.067858, 13.446452], [4.757124, 4.332975, 12.776274], [3.39758, 6.610328, 12.166133], [4.757124, 0.705054, 11.535119], [3.398526, 2.952141, 10.883786], [4.757124, 5.254915, 10.251034], [3.398729, 7.50516, 9.600154], [4.757124, 1.601852, 8.963489], [3.397605, 3.872973, 8.357033], [4.757124, 6.146483, 7.690904], [3.397771, 0.209747, 7.014315], [4.757124, 2.548377, 6.439176], [3.401458, 4.739477, 5.849936], [6.113511, 7.544229, 16.386037], [7.475575, 1.569645, 16.995296], [6.117562, 3.907856, 17.564767], [7.475721, 6.131775, 18.232566], [6.113056, 0.241701, 18.899815], [7.476266, 2.510694, 19.518411], [6.121699, 4.770346, 20.164856], [7.48202, 7.011528, 20.791414], [6.111494, 1.144761, 0.331564], [7.476834, 3.395274, 0.983086], [6.137019, 5.650828, 1.619527], [7.469232, 7.938627, 2.219663], [6.114667, 2.042272, 2.891115], [7.473581, 4.238583, 3.606423], [6.126543, 6.598224, 4.107779], [7.476329, 0.625658, 4.747072], [7.475503, 3.481388, 15.299], [6.115919, 5.658289, 14.675896], [7.475732, 8.003697, 14.12818], [6.115084, 2.067858, 13.446452], [7.475672, 4.334197, 12.773904], [6.116667, 6.610328, 12.166133], [7.476115, 0.707156, 11.538054], [6.115722, 2.952141, 10.883786], [7.474721, 5.255244, 10.249737], [6.115518, 7.50516, 9.600154], [7.475259, 1.60099, 8.96873], [6.116643, 3.872973, 8.357033], [7.47742, 6.14605, 7.692642], [6.116476, 0.209747, 7.014315], [7.476666, 2.548492, 6.444355], [6.112789, 4.739477, 5.849936]]}}, {"cell": "Σ9(221) tilt boundary with one Ga", "site": "in place of one Ir, 0.1 Å from site 4, with like sites only 2.72 Å apart, 11 neighbours at 2.64–2.85 Å and the next at 3.71", "energy_from_the_grain_eV": -0.115, "k_mesh": [4, 4, 2], "energy_eV": -1138908.1632652206, "stress_GPa": [[1.6726, -0.0, -0.0], [-0.0, 0.088, 0.0792], [-0.0, 0.0792, -0.595]], "total_site_moment_bohr_magnetons": 0.0, "start_made_by": "relaxation in the learned potential PET-OMat", "start_angstrom": {"symbols": ["Ir", "Ir", "Ir", "Ir", "Ir", "Ir", "Ir", "Ir", "Ir", "Ir", "Ir", "Ir", "Ir", "Ir", "Ir", "Ir", "Ir", "Ir", "Ir", "Ir", "Ir", "Ir", "Ir", "Ir", "Ir", "Ir", "Ir", "Ir", "Ga", "Ir", "Ir", "Ir", "Ir", "Ir", "Ir", "Ir", "Ir", "Ir", "Ir", "Ir", "Ir", "Ir", "Ir", "Ir", "Ir", "Ir", "Ir", "Ir", "Ir", "Ir", "Ir", "Ir", "Ir", "Ir", "Ir", "Ir", "Ir", "Ir", "Ir", "Ir", "Ir", "Ir", "Ir", "Ir", "Ir", "Ir", "Ir", "Ir", "Ir", "Ir", "Ir", "Ir", "Ir", "Ir", "Ir", "Ir", "Ir", "Ir", "Ir", "Ir", "Ir", "Ir", "Ir", "Ir", "Ir", "Ir", "Ir", "Ir", "Ir", "Ir", "Ir", "Ir", "Ir", "Ir", "Ir", "Ir"], "cell": [[8.154992, 0.0, 0.0], [0.0, 8.154992, 0.0], [0.0, 0.0, 21.099792]], "positions": [[0.680486, 7.554527, 16.390898], [2.038793, 1.579433, 17.008978], [0.679884, 3.922294, 17.557752], [2.038793, 6.143886, 18.243843], [0.679541, 0.256109, 18.910662], [2.038793, 2.530734, 19.518585], [0.679827, 4.78076, 20.149283], [2.038793, 7.030208, 20.800871], [0.679699, 1.17515, 0.336463], [2.038793, 3.423121, 0.98708], [0.680805, 5.677761, 1.614069], [2.038793, 7.946948, 2.230227], [0.679722, 2.059856, 2.895797], [2.038793, 4.284085, 3.569412], [0.680468, 6.620845, 4.133023], [2.038793, 0.64808, 4.751168], [2.038793, 3.468884, 15.292589], [0.677986, 5.649015, 14.688913], [2.038793, 7.983279, 14.122309], [0.680215, 2.049997, 13.451723], [2.038793, 4.317978, 12.788982], [0.681097, 6.591873, 12.167858], [2.038793, 0.688613, 11.535157], [0.681792, 2.937325, 10.890072], [2.038793, 5.235889, 10.251718], [0.68138, 7.473788, 9.602032], [2.038793, 1.569827, 8.971566], [0.682212, 3.853752, 8.369865], [2.038793, 6.16156, 7.559667], [0.675225, 0.216679, 7.026557], [2.038793, 2.534078, 6.475142], [0.679231, 4.681818, 5.826776], [3.3971, 7.554527, 16.390898], [4.757609, 1.577509, 17.007559], [3.397702, 3.922294, 17.557752], [4.757126, 6.143391, 18.243924], [3.398045, 0.256109, 18.910662], [4.756976, 2.530651, 19.518333], [3.397759, 4.78076, 20.149283], [4.757947, 7.028743, 20.801692], [3.397887, 1.17515, 0.336463], [4.757416, 3.422368, 0.987964], [3.396781, 5.677761, 1.614069], [4.75728, 7.946342, 2.227081], [3.397864, 2.059856, 2.895797], [4.755025, 4.290421, 3.562441], [3.397118, 6.620845, 4.133023], [4.758879, 0.646131, 4.744428], [4.760818, 3.466676, 15.294964], [3.399601, 5.649015, 14.688913], [4.756283, 7.98662, 14.129563], [3.397371, 2.049997, 13.451723], [4.756264, 4.322876, 12.779555], [3.396489, 6.591873, 12.167858], [4.754011, 0.686535, 11.540549], [3.395794, 2.937325, 10.890072], [4.750629, 5.240876, 10.246742], [3.396206, 7.473788, 9.602032], [4.758385, 1.578927, 8.975741], [3.395374, 3.853752, 8.369865], [4.782603, 6.111328, 7.702194], [3.402362, 0.216679, 7.026557], [4.763671, 2.526578, 6.467866], [3.398356, 4.681818, 5.826776], [6.116289, 7.553365, 16.390222], [7.474969, 1.577509, 17.007559], [6.116289, 3.922881, 17.558821], [7.475452, 6.143391, 18.243924], [6.116289, 0.255364, 18.911154], [7.475602, 2.530651, 19.518333], [6.116289, 4.780822, 20.149885], [7.474631, 7.028743, 20.801692], [6.116289, 1.174974, 0.335633], [7.475162, 3.422368, 0.987964], [6.116289, 5.673511, 1.6216], [7.475298, 7.946342, 2.227081], [6.116289, 2.061454, 2.893554], [7.477553, 4.290421, 3.562441], [6.116289, 6.617201, 4.142058], [7.4737, 0.646131, 4.744428], [7.47176, 3.466676, 15.294964], [6.116289, 5.648297, 14.683053], [7.476295, 7.98662, 14.129563], [6.116289, 2.045086, 13.425072], [7.476314, 4.322876, 12.779555], [6.116289, 6.594241, 12.169024], [7.478567, 0.686535, 11.540549], [6.116289, 2.940988, 10.889239], [7.481949, 5.240876, 10.246742], [6.116289, 7.503468, 9.593843], [7.474193, 1.578927, 8.975741], [6.116289, 3.852395, 8.366515], [7.449975, 6.111328, 7.702194], [6.116289, 0.16978, 6.999737], [7.468908, 2.526578, 6.467866], [6.116289, 4.687069, 5.836767]]}, "relaxed_by_dft_angstrom": {"symbols": ["Ir", "Ir", "Ir", "Ir", "Ir", "Ir", "Ir", "Ir", "Ir", "Ir", "Ir", "Ir", "Ir", "Ir", "Ir", "Ir", "Ir", "Ir", "Ir", "Ir", "Ir", "Ir", "Ir", "Ir", "Ir", "Ir", "Ir", "Ir", "Ga", "Ir", "Ir", "Ir", "Ir", "Ir", "Ir", "Ir", "Ir", "Ir", "Ir", "Ir", "Ir", "Ir", "Ir", "Ir", "Ir", "Ir", "Ir", "Ir", "Ir", "Ir", "Ir", "Ir", "Ir", "Ir", "Ir", "Ir", "Ir", "Ir", "Ir", "Ir", "Ir", "Ir", "Ir", "Ir", "Ir", "Ir", "Ir", "Ir", "Ir", "Ir", "Ir", "Ir", "Ir", "Ir", "Ir", "Ir", "Ir", "Ir", "Ir", "Ir", "Ir", "Ir", "Ir", "Ir", "Ir", "Ir", "Ir", "Ir", "Ir", "Ir", "Ir", "Ir", "Ir", "Ir", "Ir", "Ir"], "cell": [[8.154992, 0.0, 0.0], [0.0, 8.154992, 0.0], [0.0, 0.0, 21.099792]], "positions": [[0.680271, 7.557831, 16.390752], [2.038793, 1.581818, 17.013969], [0.678192, 3.925888, 17.554025], [2.038793, 6.142153, 18.242446], [0.68057, 0.255133, 18.911817], [2.038793, 2.532497, 19.520718], [0.679374, 4.780261, 20.150752], [2.038793, 7.028696, 20.801934], [0.680512, 1.174115, 0.336014], [2.038793, 3.421498, 0.988049], [0.681408, 5.675823, 1.614443], [2.038793, 7.949686, 2.23175], [0.678456, 2.057292, 2.899984], [2.038793, 4.277303, 3.574964], [0.679214, 6.619697, 4.131439], [2.038793, 0.644008, 4.748919], [2.038793, 3.463812, 15.292229], [0.677497, 5.645314, 14.690731], [2.038793, 7.973362, 14.117717], [0.680235, 2.047889, 13.454112], [2.038793, 4.313243, 12.798217], [0.684493, 6.592348, 12.164924], [2.038793, 0.689569, 11.536577], [0.684036, 2.938378, 10.886289], [2.038793, 5.236532, 10.248392], [0.684061, 7.470532, 9.592455], [2.038793, 1.566193, 8.969714], [0.682425, 3.855586, 8.365433], [2.038793, 6.162839, 7.549863], [0.681177, 0.22094, 7.024097], [2.038793, 2.537178, 6.468033], [0.683481, 4.68664, 5.827648], [3.397315, 7.557831, 16.390752], [4.757039, 1.578007, 17.010741], [3.399394, 3.925888, 17.554025], [4.755246, 6.142019, 18.242865], [3.397016, 0.255133, 18.911817], [4.757199, 2.531526, 19.519968], [3.398213, 4.780261, 20.150752], [4.758372, 7.027291, 20.80242], [3.397074, 1.174115, 0.336014], [4.756382, 3.420514, 0.991], [3.396178, 5.675823, 1.614443], [4.759581, 7.948454, 2.226918], [3.399131, 2.057292, 2.899984], [4.751219, 4.289674, 3.56513], [3.398372, 6.619697, 4.131439], [4.758259, 0.639409, 4.749338], [4.763894, 3.462634, 15.293802], [3.400089, 5.645314, 14.690731], [4.754715, 7.98358, 14.129736], [3.397352, 2.047889, 13.454112], [4.755092, 4.322564, 12.777901], [3.393093, 6.592348, 12.164924], [4.755638, 0.687813, 11.543269], [3.39355, 2.938378, 10.886289], [4.750855, 5.242842, 10.243928], [3.393525, 7.470532, 9.592455], [4.758216, 1.581861, 8.981293], [3.395161, 3.855586, 8.365433], [4.786407, 6.11609, 7.699245], [3.396409, 0.22094, 7.024097], [4.766253, 2.527407, 6.473223], [3.394105, 4.68664, 5.827648], [6.116289, 7.552288, 16.392392], [7.475539, 1.578007, 17.010741], [6.116289, 3.924275, 17.557956], [7.477332, 6.142019, 18.242865], [6.116289, 0.253534, 18.913108], [7.47538, 2.531526, 19.519968], [6.116289, 4.78102, 20.150673], [7.474206, 7.027291, 20.80242], [6.116289, 1.177749, 0.33453], [7.476196, 3.420514, 0.991], [6.116289, 5.669037, 1.6223], [7.472997, 7.948454, 2.226918], [6.116289, 2.062011, 2.900649], [7.481359, 4.289674, 3.56513], [6.116289, 6.617188, 4.136732], [7.474319, 0.639409, 4.749338], [7.468684, 3.462634, 15.293802], [6.116289, 5.647398, 14.680215], [7.477863, 7.98358, 14.129736], [6.116289, 2.042349, 13.42686], [7.477486, 4.322564, 12.777901], [6.116289, 6.594025, 12.167535], [7.47694, 0.687813, 11.543269], [6.116289, 2.947862, 10.889057], [7.481724, 5.242842, 10.243928], [6.116289, 7.511393, 9.589618], [7.474362, 1.581861, 8.981293], [6.116289, 3.860441, 8.360743], [7.446171, 6.11609, 7.699245], [6.116289, 0.175231, 7.003476], [7.466326, 2.527407, 6.473223], [6.116289, 4.695641, 5.837432]]}}, {"cell": "clean Σ5(100) twist boundary", "k_mesh": [4, 4, 2], "energy_eV": -1194859.4701847893, "stress_GPa": [[1.1588, 0.0, -0.0], [0.0, 1.1588, -0.0], [-0.0, -0.0, -0.0754]], "total_site_moment_bohr_magnetons": 0.0, "start_made_by": "relaxation in the learned potential PET-OMat", "start_angstrom": {"symbols": ["Ir", "Ir", "Ir", "Ir", "Ir", "Ir", "Ir", "Ir", "Ir", "Ir", "Ir", "Ir", "Ir", "Ir", "Ir", "Ir", "Ir", "Ir", "Ir", "Ir", "Ir", "Ir", "Ir", "Ir", "Ir", "Ir", "Ir", "Ir", "Ir", "Ir", "Ir", "Ir", "Ir", "Ir", "Ir", "Ir", "Ir", "Ir", "Ir", "Ir", "Ir", "Ir", "Ir", "Ir", "Ir", "Ir", "Ir", "Ir", "Ir", "Ir", "Ir", "Ir", "Ir", "Ir", "Ir", "Ir", "Ir", "Ir", "Ir", "Ir", "Ir", "Ir", "Ir", "Ir", "Ir", "Ir", "Ir", "Ir", "Ir", "Ir", "Ir", "Ir", "Ir", "Ir", "Ir", "Ir", "Ir", "Ir", "Ir", "Ir", "Ir", "Ir", "Ir", "Ir", "Ir", "Ir", "Ir", "Ir", "Ir", "Ir", "Ir", "Ir", "Ir", "Ir", "Ir", "Ir", "Ir", "Ir", "Ir", "Ir"], "cell": [[8.154992, -2.718331, 0.0], [2.718331, 8.154992, 0.0], [0.0, 0.0, 19.742347]], "positions": [[7.869283, 2.595822, 15.988412], [2.447901, 2.577723, 15.988412], [2.449311, 5.312743, 15.67118], [10.605713, 5.329432, 15.988412], [7.902661, -0.125328, 15.988412], [9.24627, 3.935602, 17.812352], [3.807344, 3.971553, 17.812352], [6.508831, 1.234114, 17.812352], [1.090146, 1.235247, 17.849702], [9.263113, 1.236379, 17.812352], [10.581943, 5.308382, 0.010557], [7.881611, -0.101558, 0.010557], [7.890333, 2.572052, 0.010557], [2.471671, 2.598773, 0.010557], [2.449311, 5.312743, 0.010557], [1.090146, 1.235247, 1.913758], [9.263113, 1.236379, 1.951109], [9.24627, 3.935602, 1.951109], [3.807344, 3.971553, 1.951109], [6.508831, 1.234114, 1.951109], [2.447901, 2.577723, 3.775049], [2.449311, 5.312743, 4.09228], [5.169051, 2.611102, 3.775049], [7.902661, -0.125328, 3.775049], [7.869283, 2.595822, 3.775049], [8.715669, 2.313693, 13.646222], [2.73003, 3.424109, 13.646222], [10.323584, 4.483046, 13.646222], [7.056275, 0.1568, 13.646222], [1.090146, 1.235247, 13.963454], [2.449311, 5.312743, 11.784931], [4.635667, 3.695446, 11.822282], [6.784939, 2.062438, 11.822282], [8.987006, 0.408056, 11.822282], [8.417947, 4.211709, 11.822282], [7.087378, 0.163186, 9.88173], [1.090146, 1.235247, 9.88173], [8.684567, 2.307308, 9.88173], [2.736415, 3.393007, 9.88173], [10.317198, 4.514148, 9.88173], [8.987006, 0.408056, 7.941179], [2.981285, 1.493379, 7.941179], [2.449311, 5.312743, 7.978529], [4.635667, 3.695446, 7.941179], [6.784939, 2.062438, 7.941179], [2.73003, 3.424109, 6.117239], [10.323584, 4.483046, 6.117239], [7.056275, 0.1568, 6.117239], [1.090146, 1.235247, 5.800007], [8.715669, 2.313693, 6.117239], [2.432621, -0.122508, 15.988412], [7.884562, 5.296053, 15.988412], [5.167641, -0.123918, 15.67118], [5.169051, 2.611102, 15.988412], [5.184331, 5.311333, 15.988412], [3.809609, 1.217271, 17.812352], [6.525674, -1.465108, 17.812352], [3.7905, 6.670776, 17.812352], [6.526807, 3.953578, 17.849702], [6.544783, 6.673041, 17.812352], [5.145281, 2.590051, 0.010557], [5.163281, 5.335103, 0.010557], [2.453672, -0.146278, 0.010557], [7.908332, 5.317104, 0.010557], [5.167641, -0.123918, 0.010557], [6.526807, 3.953578, 1.913758], [6.544783, 6.673041, 1.951109], [3.809609, 1.217271, 1.951109], [6.525674, -1.465108, 1.951109], [3.7905, 6.670776, 1.951109], [7.884562, 5.296053, 3.775049], [5.167641, -0.123918, 4.09228], [10.605713, 5.329432, 3.775049], [5.184331, 5.311333, 3.775049], [2.432621, -0.122508, 3.775049], [3.279008, -0.404637, 13.646222], [8.166691, 6.14244, 13.646222], [4.886923, 1.764716, 13.646222], [4.337945, 5.593462, 13.646222], [6.526807, 3.953578, 13.963454], [5.167641, -0.123918, 11.784931], [7.353997, -1.741215, 11.822282], [4.066608, 7.499099, 11.822282], [6.268675, 5.844717, 11.822282], [2.981285, 1.493379, 11.822282], [4.369047, 5.599847, 9.88173], [6.526807, 3.953578, 9.88173], [3.247905, -0.411023, 9.88173], [8.173077, 6.111337, 9.88173], [4.880537, 1.795818, 9.88173], [6.268675, 5.844717, 7.941179], [8.417947, 4.211709, 7.941179], [5.167641, -0.123918, 7.978529], [7.353997, -1.741215, 7.941179], [4.066608, 7.499099, 7.941179], [8.166691, 6.14244, 6.117239], [4.886923, 1.764716, 6.117239], [4.337945, 5.593462, 6.117239], [6.526807, 3.953578, 5.800007], [3.279008, -0.404637, 6.117239]]}, "relaxed_by_dft_angstrom": {"symbols": ["Ir", "Ir", "Ir", "Ir", "Ir", "Ir", "Ir", "Ir", "Ir", "Ir", "Ir", "Ir", "Ir", "Ir", "Ir", "Ir", "Ir", "Ir", "Ir", "Ir", "Ir", "Ir", "Ir", "Ir", "Ir", "Ir", "Ir", "Ir", "Ir", "Ir", "Ir", "Ir", "Ir", "Ir", "Ir", "Ir", "Ir", "Ir", "Ir", "Ir", "Ir", "Ir", "Ir", "Ir", "Ir", "Ir", "Ir", "Ir", "Ir", "Ir", "Ir", "Ir", "Ir", "Ir", "Ir", "Ir", "Ir", "Ir", "Ir", "Ir", "Ir", "Ir", "Ir", "Ir", "Ir", "Ir", "Ir", "Ir", "Ir", "Ir", "Ir", "Ir", "Ir", "Ir", "Ir", "Ir", "Ir", "Ir", "Ir", "Ir", "Ir", "Ir", "Ir", "Ir", "Ir", "Ir", "Ir", "Ir", "Ir", "Ir", "Ir", "Ir", "Ir", "Ir", "Ir", "Ir", "Ir", "Ir", "Ir", "Ir"], "cell": [[8.154992, -2.718331, 0.0], [2.718331, 8.154992, 0.0], [0.0, 0.0, 19.742347]], "positions": [[7.865153, 2.603709, 15.983726], [2.440014, 2.573593, 15.983726], [2.449311, 5.312743, 15.682297], [10.6136, 5.333562, 15.983726], [7.906791, -0.133215, 15.983726], [9.245065, 3.939714, 17.816156], [3.808549, 3.967441, 17.816156], [6.512943, 1.235319, 17.816156], [1.090145, 1.235247, 17.852716], [9.259001, 1.235174, 17.816156], [10.582597, 5.306765, 0.010557], [7.879994, -0.102212, 0.010557], [7.89195, 2.572706, 0.010557], [2.471017, 2.60039, 0.010557], [2.449311, 5.312743, 0.010557], [1.090145, 1.235247, 1.910745], [9.259001, 1.235174, 1.947305], [9.245065, 3.939714, 1.947305], [3.808549, 3.967441, 1.947305], [6.512943, 1.235319, 1.947305], [2.440014, 2.573593, 3.779735], [2.449311, 5.312743, 4.081163], [5.176938, 2.615231, 3.779735], [7.906791, -0.133215, 3.779735], [7.865153, 2.603709, 3.779735], [8.723705, 2.317525, 13.650908], [2.726198, 3.432145, 13.650908], [10.327416, 4.47501, 13.650908], [7.04824, 0.152968, 13.650908], [1.090145, 1.235247, 13.952337], [2.449311, 5.312743, 11.781919], [4.632236, 3.692879, 11.818478], [6.787506, 2.059006, 11.818478], [8.984439, 0.411487, 11.818478], [8.421378, 4.214276, 11.818478], [7.088279, 0.161693, 9.88173], [1.090145, 1.235247, 9.88173], [8.683665, 2.308801, 9.88173], [2.734922, 3.392105, 9.88173], [10.318692, 4.51505, 9.88173], [8.984439, 0.411487, 7.944983], [2.984717, 1.495946, 7.944983], [2.449311, 5.312743, 7.981542], [4.632236, 3.692879, 7.944983], [6.787506, 2.059006, 7.944983], [2.726198, 3.432145, 6.112553], [10.327416, 4.47501, 6.112553], [7.04824, 0.152968, 6.112553], [1.090145, 1.235247, 5.811124], [8.723705, 2.317525, 6.112553], [2.428492, -0.114621, 15.983726], [7.876675, 5.291924, 15.983726], [5.167641, -0.123918, 15.682297], [5.176938, 2.615231, 15.983726], [5.188461, 5.303446, 15.983726], [3.808404, 1.221383, 17.816156], [6.526879, -1.46922, 17.816156], [3.794613, 6.671981, 17.816156], [6.526807, 3.953578, 17.852716], [6.540671, 6.671836, 17.816156], [5.145935, 2.588434, 0.010557], [5.161664, 5.334449, 0.010557], [2.455289, -0.145625, 0.010557], [7.907679, 5.318721, 0.010557], [5.167641, -0.123918, 0.010557], [6.526807, 3.953578, 1.910745], [6.540671, 6.671836, 1.947305], [3.808404, 1.221383, 1.947305], [6.526879, -1.46922, 1.947305], [3.794613, 6.671981, 1.947305], [7.876675, 5.291924, 3.779735], [5.167641, -0.123918, 4.081163], [10.6136, 5.333562, 3.779735], [5.188461, 5.303446, 3.779735], [2.428492, -0.114621, 3.779735], [3.287043, -0.400805, 13.650908], [8.162859, 6.150475, 13.650908], [4.890755, 1.75668, 13.650908], [4.329909, 5.58963, 13.650908], [6.526807, 3.953578, 13.952337], [5.167641, -0.123918, 11.781919], [7.350566, -1.743783, 11.818478], [4.069175, 7.495668, 11.818478], [6.266108, 5.848149, 11.818478], [2.984717, 1.495946, 11.818478], [4.369949, 5.598354, 9.88173], [6.526807, 3.953578, 9.88173], [3.247004, -0.40953, 9.88173], [8.171584, 6.110436, 9.88173], [4.88203, 1.796719, 9.88173], [6.266108, 5.848149, 7.944983], [8.421378, 4.214276, 7.944983], [5.167641, -0.123918, 7.981542], [7.350566, -1.743783, 7.944983], [4.069175, 7.495668, 7.944983], [8.162859, 6.150475, 6.112553], [4.890755, 1.75668, 6.112553], [4.329909, 5.58963, 6.112553], [6.526807, 3.953578, 5.811124], [3.287043, -0.400805, 6.112553]]}}, {"cell": "Σ5(100) twist boundary with one Ga", "site": "in place of one Ir, 0.0 Å from site 1, with like sites only 2.50 Å apart, 10 neighbours at 2.46–2.79 Å and the next at 3.47", "energy_from_the_grain_eV": -0.492, "k_mesh": [4, 4, 2], "energy_eV": -1186701.980957162, "stress_GPa": [[1.062, 0.0267, -0.0119], [0.0267, 1.194, 0.1447], [-0.0119, 0.1447, 0.2815]], "total_site_moment_bohr_magnetons": 0.0, "start_made_by": "relaxation in the learned potential PET-OMat", "start_angstrom": {"symbols": ["Ir", "Ir", "Ir", "Ir", "Ir", "Ir", "Ir", "Ir", "Ir", "Ir", "Ir", "Ir", "Ir", "Ir", "Ir", "Ir", "Ir", "Ir", "Ir", "Ir", "Ir", "Ir", "Ir", "Ir", "Ir", "Ir", "Ir", "Ir", "Ir", "Ir", "Ir", "Ir", "Ir", "Ir", "Ir", "Ir", "Ir", "Ir", "Ir", "Ir", "Ir", "Ir", "Ir", "Ir", "Ir", "Ir", "Ir", "Ga", "Ir", "Ir", "Ir", "Ir", "Ir", "Ir", "Ir", "Ir", "Ir", "Ir", "Ir", "Ir", "Ir", "Ir", "Ir", "Ir", "Ir", "Ir", "Ir", "Ir", "Ir", "Ir", "Ir", "Ir", "Ir", "Ir", "Ir", "Ir", "Ir", "Ir", "Ir", "Ir", "Ir", "Ir", "Ir", "Ir", "Ir", "Ir", "Ir", "Ir", "Ir", "Ir", "Ir", "Ir", "Ir", "Ir", "Ir", "Ir", "Ir", "Ir", "Ir", "Ir"], "cell": [[8.154992, -2.718331, 0.0], [2.718331, 8.154992, 0.0], [0.0, 0.0, 19.742347]], "positions": [[7.869053, 2.608259, 15.990165], [2.442665, 2.578142, 15.988053], [2.451971, 5.317263, 15.683447], [10.616598, 5.337615, 15.988552], [7.910548, -0.128608, 15.987444], [9.249424, 3.943987, 17.822083], [3.813339, 3.971893, 17.821854], [6.516871, 1.239783, 17.821721], [1.092869, 1.240437, 17.857553], [9.262657, 1.239174, 17.821787], [10.586067, 5.310911, 0.016526], [7.88314, -0.097897, 0.019205], [7.896402, 2.577117, 0.018013], [2.474996, 2.606579, 0.015572], [2.451791, 5.315004, 0.018873], [1.098419, 1.235706, 1.912334], [9.265748, 1.24246, 1.957435], [9.249999, 3.946312, 1.954813], [3.813102, 3.969354, 1.956514], [6.51698, 1.23666, 1.959887], [2.44003, 2.569327, 3.796246], [2.457978, 5.319657, 4.070181], [5.186454, 2.614063, 3.782778], [7.925088, -0.129038, 3.799012], [7.865341, 2.608919, 3.786285], [8.721508, 2.319672, 13.65529], [2.72213, 3.4352, 13.651895], [10.327321, 4.479341, 13.654643], [7.045698, 0.155741, 13.656551], [1.089859, 1.237394, 13.955683], [2.441202, 5.3254, 11.780045], [4.615886, 3.690363, 11.813507], [6.784732, 2.061115, 11.822468], [8.980978, 0.414535, 11.821235], [8.418575, 4.21703, 11.82734], [7.085619, 0.162392, 9.86868], [1.083091, 1.239778, 9.883526], [8.676128, 2.30666, 9.883604], [2.734729, 3.393252, 9.884464], [10.318682, 4.509902, 9.894593], [8.982639, 0.417926, 7.954911], [2.979194, 1.495128, 7.9459], [2.448492, 5.324562, 7.995664], [4.627642, 3.689767, 7.951206], [6.785078, 2.066602, 7.946367], [2.712955, 3.444539, 6.12406], [10.326014, 4.484887, 6.120314], [7.019933, 0.1761, 6.074987], [1.097716, 1.214636, 5.853302], [8.747305, 2.329829, 6.104174], [2.432329, -0.110336, 15.989594], [7.880544, 5.296551, 15.988947], [5.16934, -0.119532, 15.686005], [5.180038, 2.619304, 15.988108], [5.192613, 5.307961, 15.986186], [3.811886, 1.226419, 17.82196], [6.529521, -1.464808, 17.821441], [3.798034, 6.675569, 17.820491], [6.530613, 3.959082, 17.858653], [6.541765, 6.67726, 17.822625], [5.151803, 2.593991, 0.016861], [5.164793, 5.340939, 0.018084], [2.454306, -0.136968, 0.019429], [7.912668, 5.32435, 0.015607], [5.171326, -0.118821, 0.016673], [6.532443, 3.95843, 1.916826], [6.540248, 6.674741, 1.947329], [3.810504, 1.2301, 1.953198], [6.52935, -1.459477, 1.961441], [3.794325, 6.675806, 1.95597], [7.878681, 5.302722, 3.780503], [5.18445, -0.124181, 4.088222], [10.616233, 5.349266, 3.791647], [5.19397, 5.30694, 3.786165], [2.434604, -0.113873, 3.777669], [3.286468, -0.398939, 13.654095], [8.160984, 6.153968, 13.654811], [4.888268, 1.761006, 13.654192], [4.327468, 5.589464, 13.653415], [6.526147, 3.955931, 13.955288], [5.1659, -0.122033, 11.784533], [7.349805, -1.740651, 11.822359], [4.077866, 7.49935, 11.817737], [6.265895, 5.838039, 11.818943], [2.982576, 1.497444, 11.824898], [4.36986, 5.602035, 9.891796], [6.526161, 3.961042, 9.889289], [3.243007, -0.405875, 9.886273], [8.177793, 6.115191, 9.881223], [4.885309, 1.796425, 9.879612], [6.264518, 5.84501, 7.955886], [8.42364, 4.217337, 7.947474], [5.165075, -0.121883, 7.992488], [7.354303, -1.736219, 7.936043], [4.070841, 7.502083, 7.948368], [8.135664, 6.141328, 6.121269], [4.862319, 1.766614, 6.109294], [4.328598, 5.58801, 6.119144], [6.521233, 3.936207, 5.825225], [3.295763, -0.405751, 6.111485]]}, "relaxed_by_dft_angstrom": {"symbols": ["Ir", "Ir", "Ir", "Ir", "Ir", "Ir", "Ir", "Ir", "Ir", "Ir", "Ir", "Ir", "Ir", "Ir", "Ir", "Ir", "Ir", "Ir", "Ir", "Ir", "Ir", "Ir", "Ir", "Ir", "Ir", "Ir", "Ir", "Ir", "Ir", "Ir", "Ir", "Ir", "Ir", "Ir", "Ir", "Ir", "Ir", "Ir", "Ir", "Ir", "Ir", "Ir", "Ir", "Ir", "Ir", "Ir", "Ir", "Ga", "Ir", "Ir", "Ir", "Ir", "Ir", "Ir", "Ir", "Ir", "Ir", "Ir", "Ir", "Ir", "Ir", "Ir", "Ir", "Ir", "Ir", "Ir", "Ir", "Ir", "Ir", "Ir", "Ir", "Ir", "Ir", "Ir", "Ir", "Ir", "Ir", "Ir", "Ir", "Ir", "Ir", "Ir", "Ir", "Ir", "Ir", "Ir", "Ir", "Ir", "Ir", "Ir", "Ir", "Ir", "Ir", "Ir", "Ir", "Ir", "Ir", "Ir", "Ir", "Ir"], "cell": [[8.154992, -2.718331, 0.0], [2.718331, 8.154992, 0.0], [0.0, 0.0, 19.742347]], "positions": [[7.869398, 2.611065, 15.989494], [2.443282, 2.581222, 15.98905], [2.452866, 5.314821, 15.684309], [10.616754, 5.339059, 15.988183], [7.908256, -0.125672, 15.987347], [9.248099, 3.94606, 17.822501], [3.810961, 3.976686, 17.820559], [6.516753, 1.242711, 17.822592], [1.093103, 1.245077, 17.856879], [9.261998, 1.242075, 17.822247], [10.585734, 5.316654, 0.017644], [7.881924, -0.096191, 0.020518], [7.896428, 2.578574, 0.017493], [2.474166, 2.608928, 0.019805], [2.451074, 5.318396, 0.020233], [1.09649, 1.243536, 1.923379], [9.266653, 1.245131, 1.958533], [9.249033, 3.954182, 1.950934], [3.813353, 3.975956, 1.95478], [6.513034, 1.241396, 1.95743], [2.447458, 2.574285, 3.795639], [2.458113, 5.318335, 4.070159], [5.187895, 2.618167, 3.784218], [7.914205, -0.11128, 3.809298], [7.865447, 2.613636, 3.778563], [8.720841, 2.318276, 13.654787], [2.726601, 3.430399, 13.650271], [10.327157, 4.474568, 13.658332], [7.048526, 0.154279, 13.653969], [1.094158, 1.23811, 13.951557], [2.443548, 5.320004, 11.780435], [4.621495, 3.688089, 11.813049], [6.785966, 2.060395, 11.819362], [8.981186, 0.411035, 11.820092], [8.420964, 4.214612, 11.826727], [7.086356, 0.159028, 9.873954], [1.083914, 1.235162, 9.881832], [8.678002, 2.302305, 9.88345], [2.739151, 3.388695, 9.882489], [10.319076, 4.501049, 9.895973], [8.98397, 0.414125, 7.953693], [2.978855, 1.489035, 7.943825], [2.446332, 5.322383, 7.993812], [4.630733, 3.687026, 7.947079], [6.783425, 2.059603, 7.93672], [2.71442, 3.440771, 6.1233], [10.332542, 4.485118, 6.119751], [7.020264, 0.161553, 6.088319], [1.095903, 1.214954, 5.853841], [8.749618, 2.325105, 6.093753], [2.430419, -0.108987, 15.989099], [7.880052, 5.300835, 15.991174], [5.169033, -0.11851, 15.684973], [5.180197, 2.620926, 15.988561], [5.188591, 5.31198, 15.988209], [3.811393, 1.228356, 17.820276], [6.528938, -1.462653, 17.822461], [3.796405, 6.680586, 17.821816], [6.530388, 3.962454, 17.859363], [6.541011, 6.680877, 17.82384], [5.148097, 2.596953, 0.015187], [5.162186, 5.345244, 0.01991], [2.453805, -0.135177, 0.018394], [7.910822, 5.328072, 0.016573], [5.170779, -0.114728, 0.01738], [6.531473, 3.961074, 1.913656], [6.54215, 6.680094, 1.950859], [3.81043, 1.229218, 1.953425], [6.528165, -1.450786, 1.965739], [3.793029, 6.682149, 1.959469], [7.874395, 5.304038, 3.776526], [5.179434, -0.120374, 4.099006], [10.607529, 5.352341, 3.792789], [5.193273, 5.310408, 3.788549], [2.427407, -0.105089, 3.783233], [3.287163, -0.399392, 13.656236], [8.16148, 6.150584, 13.655011], [4.889042, 1.762096, 13.652601], [4.330354, 5.587136, 13.652282], [6.526601, 3.958504, 13.959689], [5.168045, -0.123816, 11.783663], [7.350189, -1.745046, 11.821088], [4.075986, 7.497834, 11.821202], [6.266778, 5.836841, 11.818779], [2.98647, 1.495418, 11.821222], [4.372704, 5.600427, 9.893799], [6.52962, 3.959477, 9.885587], [3.241281, -0.408385, 9.886465], [8.177865, 6.111576, 9.880265], [4.888393, 1.792248, 9.873725], [6.269829, 5.839662, 7.953635], [8.425708, 4.206965, 7.943818], [5.167607, -0.131807, 7.988873], [7.355914, -1.741143, 7.93391], [4.070544, 7.503519, 7.948242], [8.134636, 6.129172, 6.116946], [4.855065, 1.765512, 6.106617], [4.327495, 5.587488, 6.121581], [6.517152, 3.924631, 5.829509], [3.301687, -0.415885, 6.108145]]}}, {"cell": "Σ5(100) twist boundary with one Ga", "site": "in place of one Ir, 0.0 Å from site 2, 12 neighbours at 2.77–2.89 Å and the next at 3.84", "energy_from_the_grain_eV": -0.266, "k_mesh": [4, 4, 2], "energy_eV": -1186701.7553356853, "stress_GPa": [[0.9743, 0.0, -0.0], [0.0, 0.9743, -0.0], [-0.0, -0.0, -0.2943]], "total_site_moment_bohr_magnetons": 0.0, "start_made_by": "relaxation in the learned potential PET-OMat", "start_angstrom": {"symbols": ["Ir", "Ir", "Ir", "Ir", "Ir", "Ir", "Ir", "Ir", "Ir", "Ir", "Ir", "Ir", "Ir", "Ir", "Ir", "Ir", "Ir", "Ir", "Ir", "Ir", "Ir", "Ir", "Ir", "Ir", "Ir", "Ir", "Ir", "Ir", "Ir", "Ir", "Ir", "Ir", "Ir", "Ir", "Ir", "Ir", "Ir", "Ir", "Ir", "Ir", "Ir", "Ir", "Ir", "Ir", "Ir", "Ir", "Ir", "Ir", "Ga", "Ir", "Ir", "Ir", "Ir", "Ir", "Ir", "Ir", "Ir", "Ir", "Ir", "Ir", "Ir", "Ir", "Ir", "Ir", "Ir", "Ir", "Ir", "Ir", "Ir", "Ir", "Ir", "Ir", "Ir", "Ir", "Ir", "Ir", "Ir", "Ir", "Ir", "Ir", "Ir", "Ir", "Ir", "Ir", "Ir", "Ir", "Ir", "Ir", "Ir", "Ir", "Ir", "Ir", "Ir", "Ir", "Ir", "Ir", "Ir", "Ir", "Ir", "Ir"], "cell": [[8.154992, -2.718331, 0.0], [2.718331, 8.154992, 0.0], [0.0, 0.0, 19.742347]], "positions": [[7.866029, 2.607612, 15.988643], [2.4409, 2.576693, 15.988229], [2.450028, 5.316212, 15.686968], [10.614148, 5.3374, 15.988229], [7.907878, -0.129577, 15.988229], [9.245261, 3.944421, 17.820489], [3.809788, 3.969672, 17.820489], [6.514899, 1.239309, 17.820489], [1.090862, 1.238716, 17.85596], [9.25955, 1.238812, 17.820072], [10.58191, 5.311388, 0.014377], [7.881866, -0.097339, 0.014377], [7.897932, 2.58206, 0.016787], [2.473139, 2.602704, 0.014377], [2.450028, 5.316212, 0.009882], [1.090862, 1.238716, 1.918305], [9.260337, 1.241915, 1.952394], [9.239065, 3.940233, 1.943682], [3.815984, 3.973859, 1.943682], [6.510711, 1.245505, 1.943682], [2.438402, 2.585767, 3.7675], [2.450028, 5.316212, 4.089633], [5.178008, 2.616031, 3.785978], [7.898803, -0.132076, 3.7675], [7.868539, 2.607531, 3.785978], [8.722987, 2.31932, 13.656864], [2.726938, 3.436656, 13.657079], [10.32811, 4.477437, 13.657079], [7.047915, 0.15646, 13.657079], [1.090862, 1.238716, 13.956298], [2.450028, 5.316212, 11.790356], [4.631611, 3.702445, 11.82412], [6.782127, 2.061133, 11.82412], [8.984455, 0.415028, 11.825023], [8.423437, 4.211648, 11.82412], [7.090861, 0.164909, 9.889309], [1.090862, 1.238716, 9.882914], [8.684328, 2.317806, 9.893754], [2.735385, 3.393708, 9.889309], [10.319663, 4.520384, 9.889309], [8.986191, 0.417161, 7.956356], [2.98764, 1.49838, 7.956356], [2.450028, 5.316212, 7.990472], [4.632182, 3.697661, 7.957047], [6.78691, 2.061704, 7.957047], [2.73801, 3.433526, 6.114971], [10.317038, 4.480567, 6.114971], [7.051046, 0.167531, 6.114971], [1.090862, 1.238716, 5.768433], [8.724853, 2.313841, 6.121857], [2.42884, -0.111321, 15.988229], [7.876957, 5.295552, 15.988643], [5.168358, -0.12045, 15.686968], [5.17809, 2.61854, 15.988643], [5.189019, 5.306481, 15.988643], [3.80929, 1.22502, 17.820072], [6.527427, -1.465919, 17.820072], [3.795498, 6.67528, 17.820072], [6.527524, 3.957046, 17.854714], [6.540149, 6.674783, 17.820489], [5.152538, 2.586639, 0.016787], [5.157116, 5.332031, 0.016787], [2.454851, -0.14356, 0.014377], [7.90251, 5.327454, 0.016787], [5.168358, -0.12045, 0.009882], [6.527524, 3.957046, 1.916827], [6.544337, 6.668587, 1.943682], [3.812393, 1.224233, 1.952394], [6.524324, -1.465133, 1.952394], [3.794711, 6.672177, 1.952394], [7.877039, 5.298061, 3.785978], [5.168358, -0.12045, 4.089633], [10.616646, 5.328325, 3.7675], [5.186509, 5.306562, 3.785978], [2.437915, -0.108823, 3.7675], [3.288802, -0.397359, 13.657079], [8.165249, 6.152508, 13.656864], [4.889799, 1.761584, 13.656864], [4.332061, 5.594772, 13.656864], [6.527524, 3.957046, 13.959052], [5.168358, -0.12045, 11.790356], [7.351211, -1.741016, 11.825023], [4.070593, 7.499065, 11.825023], [6.272921, 5.852959, 11.82412], [2.985507, 1.500116, 11.825023], [4.37072, 5.596287, 9.893754], [6.527524, 3.957046, 9.8946], [3.245856, -0.405808, 9.889309], [8.166766, 6.113851, 9.893754], [4.888282, 1.800241, 9.893754], [6.268138, 5.852388, 7.957047], [8.422866, 4.216431, 7.957047], [5.168358, -0.12045, 7.990472], [7.349078, -1.739279, 7.956356], [4.068857, 7.496931, 7.956356], [8.170728, 6.154375, 6.121857], [4.88432, 1.759717, 6.121857], [4.330195, 5.600252, 6.121857], [6.527524, 3.957046, 5.815694], [3.285672, -0.408431, 6.114971]]}, "relaxed_by_dft_angstrom": {"symbols": ["Ir", "Ir", "Ir", "Ir", "Ir", "Ir", "Ir", "Ir", "Ir", "Ir", "Ir", "Ir", "Ir", "Ir", "Ir", "Ir", "Ir", "Ir", "Ir", "Ir", "Ir", "Ir", "Ir", "Ir", "Ir", "Ir", "Ir", "Ir", "Ir", "Ir", "Ir", "Ir", "Ir", "Ir", "Ir", "Ir", "Ir", "Ir", "Ir", "Ir", "Ir", "Ir", "Ir", "Ir", "Ir", "Ir", "Ir", "Ir", "Ga", "Ir", "Ir", "Ir", "Ir", "Ir", "Ir", "Ir", "Ir", "Ir", "Ir", "Ir", "Ir", "Ir", "Ir", "Ir", "Ir", "Ir", "Ir", "Ir", "Ir", "Ir", "Ir", "Ir", "Ir", "Ir", "Ir", "Ir", "Ir", "Ir", "Ir", "Ir", "Ir", "Ir", "Ir", "Ir", "Ir", "Ir", "Ir", "Ir", "Ir", "Ir", "Ir", "Ir", "Ir", "Ir", "Ir", "Ir", "Ir", "Ir", "Ir", "Ir"], "cell": [[8.154992, -2.718331, 0.0], [2.718331, 8.154992, 0.0], [0.0, 0.0, 19.742347]], "positions": [[7.867129, 2.607197, 15.990103], [2.441659, 2.57663, 15.987789], [2.450028, 5.316212, 15.686077], [10.613389, 5.337463, 15.987789], [7.90794, -0.128819, 15.987789], [9.246103, 3.945679, 17.820569], [3.808945, 3.968413, 17.820569], [6.516157, 1.238468, 17.820569], [1.090863, 1.238716, 17.855745], [9.259867, 1.23962, 17.82036], [10.581129, 5.311572, 0.013098], [7.88205, -0.096559, 0.013098], [7.896315, 2.582113, 0.019382], [2.473919, 2.60252, 0.013098], [2.450028, 5.316212, 0.012434], [1.090863, 1.238716, 1.914506], [9.262575, 1.240908, 1.952342], [9.242109, 3.944022, 1.947267], [3.812939, 3.97007, 1.947267], [6.5145, 1.242461, 1.947267], [2.438486, 2.581381, 3.776293], [2.450028, 5.316212, 4.087576], [5.178752, 2.612647, 3.7875], [7.90319, -0.131992, 3.776293], [7.871923, 2.608275, 3.7875], [8.722022, 2.321808, 13.65594], [2.726673, 3.4373, 13.655729], [10.328375, 4.476792, 13.655729], [7.04727, 0.156196, 13.655729], [1.090863, 1.238716, 13.954315], [2.450028, 5.316212, 11.787688], [4.632622, 3.700181, 11.822956], [6.784389, 2.062145, 11.822956], [8.983859, 0.416431, 11.822859], [8.422426, 4.213912, 11.822956], [7.091696, 0.165716, 9.887943], [1.090863, 1.238716, 9.886964], [8.685678, 2.319947, 9.890315], [2.736193, 3.392874, 9.887943], [10.318855, 4.521219, 9.887943], [8.991631, 0.413168, 7.952769], [2.983646, 1.492939, 7.952769], [2.450028, 5.316212, 7.983604], [4.626943, 3.701775, 7.955179], [6.782795, 2.056465, 7.955179], [2.744714, 3.437251, 6.109047], [10.310334, 4.476842, 6.109047], [7.047319, 0.174236, 6.109047], [1.090863, 1.238716, 5.785072], [8.718306, 2.306807, 6.123532], [2.428777, -0.112081, 15.987789], [7.877374, 5.296651, 15.990103], [5.168359, -0.12045, 15.686077], [5.177674, 2.617441, 15.990103], [5.187919, 5.306896, 15.990103], [3.810098, 1.224703, 17.82036], [6.526619, -1.465603, 17.82036], [3.795181, 6.674472, 17.82036], [6.527524, 3.957046, 17.855704], [6.538891, 6.675625, 17.820569], [5.152591, 2.588255, 0.019382], [5.158733, 5.331979, 0.019382], [2.454667, -0.14434, 0.013098], [7.902457, 5.325838, 0.019382], [5.168359, -0.12045, 0.012434], [6.527524, 3.957046, 1.92065], [6.540548, 6.671631, 1.947267], [3.811385, 1.221996, 1.952342], [6.525332, -1.462895, 1.952342], [3.792474, 6.673185, 1.952342], [7.876296, 5.301445, 3.7875], [5.168359, -0.12045, 4.087576], [10.616562, 5.332712, 3.776293], [5.183125, 5.305818, 3.7875], [2.433527, -0.108908, 3.776293], [3.289447, -0.397095, 13.655729], [8.162762, 6.151544, 13.65594], [4.892286, 1.762549, 13.65594], [4.333026, 5.592284, 13.65594], [6.527524, 3.957046, 13.964049], [5.168359, -0.12045, 11.787688], [7.349808, -1.741611, 11.822859], [4.071189, 7.497661, 11.822859], [6.270659, 5.851948, 11.822956], [2.986909, 1.500711, 11.822859], [4.36937, 5.594145, 9.890315], [6.527524, 3.957046, 9.896878], [3.245021, -0.406615, 9.887943], [8.164623, 6.1152, 9.890315], [4.890425, 1.798892, 9.890315], [6.272253, 5.857627, 7.955179], [8.428105, 4.212317, 7.955179], [5.168359, -0.12045, 7.983604], [7.353071, -1.733839, 7.952769], [4.063417, 7.500925, 7.952769], [8.177763, 6.147829, 6.123532], [4.877285, 1.766264, 6.123532], [4.336742, 5.607285, 6.123532], [6.527524, 3.957046, 5.823017], [3.289398, -0.415136, 6.109047]]}}, {"cell": "Σ5(100) twist boundary with one Ga", "site": "in place of one Ir, 0.0 Å from site 3, with like sites only 2.70 Å apart, 12 neighbours at 2.63–2.86 Å and the next at 3.76", "energy_from_the_grain_eV": -0.101, "k_mesh": [4, 4, 2], "energy_eV": -1186701.5910075142, "stress_GPa": [[1.1451, 0.0018, 0.0558], [0.0018, 1.1807, -0.182], [0.0558, -0.182, -0.0169]], "total_site_moment_bohr_magnetons": 0.0, "start_made_by": "relaxation in the learned potential PET-OMat", "start_angstrom": {"symbols": ["Ir", "Ir", "Ir", "Ir", "Ir", "Ir", "Ir", "Ir", "Ir", "Ir", "Ir", "Ir", "Ir", "Ir", "Ir", "Ir", "Ir", "Ir", "Ir", "Ir", "Ir", "Ir", "Ir", "Ir", "Ir", "Ir", "Ir", "Ir", "Ir", "Ir", "Ir", "Ir", "Ga", "Ir", "Ir", "Ir", "Ir", "Ir", "Ir", "Ir", "Ir", "Ir", "Ir", "Ir", "Ir", "Ir", "Ir", "Ir", "Ir", "Ir", "Ir", "Ir", "Ir", "Ir", "Ir", "Ir", "Ir", "Ir", "Ir", "Ir", "Ir", "Ir", "Ir", "Ir", "Ir", "Ir", "Ir", "Ir", "Ir", "Ir", "Ir", "Ir", "Ir", "Ir", "Ir", "Ir", "Ir", "Ir", "Ir", "Ir", "Ir", "Ir", "Ir", "Ir", "Ir", "Ir", "Ir", "Ir", "Ir", "Ir", "Ir", "Ir", "Ir", "Ir", "Ir", "Ir", "Ir", "Ir", "Ir", "Ir"], "cell": [[8.154992, -2.718331, 0.0], [2.718331, 8.154992, 0.0], [0.0, 0.0, 19.742347]], "positions": [[7.858623, 2.612494, 15.986834], [2.438774, 2.580132, 15.990672], [2.444039, 5.320432, 15.688488], [10.611139, 5.345115, 15.98586], [7.90666, -0.119414, 15.988827], [9.24382, 3.946889, 17.820212], [3.807262, 3.972603, 17.821213], [6.509881, 1.24275, 17.819611], [1.088979, 1.24169, 17.857008], [9.256654, 1.24149, 17.819334], [10.58245, 5.312481, 0.016722], [7.879147, -0.095854, 0.016559], [7.891725, 2.579188, 0.014975], [2.470597, 2.605921, 0.015631], [2.448732, 5.318582, 0.01493], [1.089336, 1.239958, 1.916618], [9.259002, 1.240268, 1.951661], [9.244939, 3.944304, 1.952037], [3.808822, 3.972403, 1.95143], [6.513355, 1.24074, 1.953291], [2.440948, 2.578731, 3.782482], [2.449902, 5.319078, 4.085289], [5.17707, 2.620398, 3.785516], [7.909993, -0.128755, 3.785449], [7.866667, 2.608733, 3.78472], [8.720845, 2.318437, 13.657539], [2.728955, 3.434133, 13.657696], [10.329571, 4.485244, 13.654246], [7.052896, 0.149252, 13.646844], [1.104127, 1.243537, 13.958369], [2.426819, 5.316238, 11.790587], [4.632825, 3.700595, 11.82959], [6.775852, 2.092394, 11.827139], [8.985143, 0.397174, 11.827289], [8.431318, 4.206811, 11.824468], [7.094363, 0.15633, 9.879337], [1.09558, 1.235869, 9.883713], [8.697231, 2.303748, 9.867666], [2.741894, 3.391377, 9.887544], [10.318858, 4.515808, 9.883959], [8.987217, 0.408587, 7.946568], [2.981745, 1.495631, 7.945311], [2.456204, 5.310663, 7.984472], [4.637239, 3.690077, 7.947105], [6.791629, 2.056795, 7.957695], [2.729846, 3.433491, 6.113534], [10.330309, 4.484175, 6.121037], [7.050892, 0.151669, 6.117745], [1.103348, 1.237349, 5.820682], [8.726276, 2.319709, 6.115659], [2.430726, -0.108332, 15.9892], [7.878081, 5.305565, 15.9952], [5.172242, -0.116073, 15.683767], [5.177621, 2.62106, 15.983624], [5.186264, 5.314654, 15.994018], [3.807171, 1.228624, 17.821402], [6.528684, -1.460361, 17.823353], [3.791108, 6.677777, 17.817812], [6.524139, 3.962998, 17.858588], [6.539597, 6.680227, 17.825102], [5.146052, 2.59486, 0.015621], [5.160529, 5.341465, 0.016446], [2.45268, -0.139641, 0.01552], [7.907556, 5.32485, 0.015979], [5.167201, -0.117146, 0.016844], [6.526965, 3.958301, 1.915279], [6.54031, 6.677196, 1.951942], [3.807915, 1.226583, 1.952181], [6.526751, -1.463706, 1.95377], [3.794491, 6.677069, 1.952987], [7.876607, 5.296436, 3.783351], [5.169143, -0.118942, 4.085071], [10.614435, 5.338052, 3.786122], [5.188469, 5.307703, 3.784123], [2.43041, -0.110685, 3.784458], [3.291563, -0.405047, 13.655749], [8.160081, 6.149202, 13.653857], [4.894511, 1.754147, 13.649772], [4.320692, 5.591735, 13.658782], [6.515661, 3.984105, 13.98064], [5.159098, -0.132832, 11.778143], [7.352848, -1.726663, 11.826707], [4.071087, 7.498143, 11.822445], [6.266235, 5.830052, 11.826937], [3.008986, 1.495013, 11.8267], [4.369468, 5.595282, 9.888356], [6.525868, 3.961292, 9.877338], [3.248353, -0.414808, 9.883732], [8.174618, 6.107929, 9.887548], [4.877874, 1.787118, 9.876396], [6.269492, 5.849804, 7.952164], [8.420893, 4.212289, 7.947998], [5.171518, -0.124007, 7.986421], [7.353759, -1.750749, 7.947602], [4.073076, 7.494401, 7.948684], [8.1649, 6.150405, 6.115573], [4.893532, 1.754802, 6.11779], [4.327082, 5.59023, 6.119737], [6.524541, 3.955186, 5.81577], [3.292094, -0.409608, 6.117751]]}, "relaxed_by_dft_angstrom": {"symbols": ["Ir", "Ir", "Ir", "Ir", "Ir", "Ir", "Ir", "Ir", "Ir", "Ir", "Ir", "Ir", "Ir", "Ir", "Ir", "Ir", "Ir", "Ir", "Ir", "Ir", "Ir", "Ir", "Ir", "Ir", "Ir", "Ir", "Ir", "Ir", "Ir", "Ir", "Ir", "Ir", "Ga", "Ir", "Ir", "Ir", "Ir", "Ir", "Ir", "Ir", "Ir", "Ir", "Ir", "Ir", "Ir", "Ir", "Ir", "Ir", "Ir", "Ir", "Ir", "Ir", "Ir", "Ir", "Ir", "Ir", "Ir", "Ir", "Ir", "Ir", "Ir", "Ir", "Ir", "Ir", "Ir", "Ir", "Ir", "Ir", "Ir", "Ir", "Ir", "Ir", "Ir", "Ir", "Ir", "Ir", "Ir", "Ir", "Ir", "Ir", "Ir", "Ir", "Ir", "Ir", "Ir", "Ir", "Ir", "Ir", "Ir", "Ir", "Ir", "Ir", "Ir", "Ir", "Ir", "Ir", "Ir", "Ir", "Ir", "Ir"], "cell": [[8.154992, -2.718331, 0.0], [2.718331, 8.154992, 0.0], [0.0, 0.0, 19.742347]], "positions": [[7.862167, 2.61574, 15.986941], [2.439555, 2.580487, 15.990119], [2.449249, 5.325943, 15.690962], [10.607865, 5.345712, 15.985617], [7.906655, -0.112527, 15.989084], [9.242774, 3.94861, 17.820194], [3.804907, 3.974709, 17.820828], [6.506702, 1.243737, 17.818276], [1.087267, 1.241804, 17.854621], [9.255061, 1.240956, 17.817589], [10.581593, 5.312348, 0.01543], [7.879153, -0.09422, 0.015616], [7.889282, 2.580076, 0.014194], [2.468996, 2.606364, 0.014599], [2.445352, 5.318546, 0.015055], [1.087238, 1.24023, 1.91554], [9.257924, 1.240919, 1.952983], [9.243788, 3.945299, 1.952179], [3.806738, 3.972148, 1.951622], [6.511803, 1.241992, 1.952692], [2.43999, 2.580106, 3.780899], [2.450042, 5.320454, 4.080862], [5.17481, 2.61932, 3.786057], [7.906333, -0.126909, 3.785045], [7.864709, 2.609989, 3.785818], [8.727551, 2.321579, 13.660355], [2.728253, 3.430675, 13.656254], [10.326663, 4.483548, 13.651998], [7.054732, 0.14378, 13.648507], [1.094301, 1.241119, 13.956552], [2.429282, 5.318165, 11.788965], [4.640369, 3.69447, 11.832001], [6.77828, 2.093577, 11.854587], [8.985515, 0.402867, 11.830274], [8.430172, 4.201234, 11.819494], [7.092221, 0.162926, 9.880873], [1.09841, 1.237415, 9.882675], [8.691927, 2.301832, 9.868942], [2.74623, 3.390555, 9.886294], [10.31543, 4.518094, 9.882697], [8.988033, 0.408166, 7.948353], [2.982314, 1.498993, 7.946151], [2.463292, 5.30794, 7.982087], [4.638811, 3.689912, 7.946206], [6.794849, 2.055738, 7.957729], [2.730662, 3.430017, 6.112184], [10.332284, 4.486908, 6.122046], [7.054622, 0.14909, 6.119043], [1.106791, 1.233085, 5.818259], [8.729445, 2.319582, 6.116669], [2.427007, -0.108151, 15.984463], [7.877754, 5.30714, 15.996021], [5.170944, -0.113337, 15.689031], [5.174432, 2.628032, 15.983278], [5.187376, 5.317319, 15.99399], [3.806689, 1.227343, 17.81817], [6.527967, -1.458677, 17.822018], [3.788974, 6.678402, 17.816356], [6.525335, 3.963206, 17.858304], [6.539985, 6.682131, 17.82293], [5.1429, 2.5953, 0.012926], [5.158579, 5.342617, 0.014366], [2.452057, -0.138794, 0.013518], [7.90629, 5.326086, 0.01587], [5.166095, -0.11602, 0.015876], [6.524734, 3.960064, 1.915313], [6.538888, 6.67803, 1.950493], [3.807595, 1.227009, 1.95216], [6.525663, -1.46271, 1.952881], [3.791846, 6.67762, 1.951214], [7.873726, 5.297464, 3.781945], [5.167379, -0.120206, 4.086509], [10.613087, 5.337836, 3.786083], [5.184427, 5.309302, 3.781919], [2.429282, -0.111051, 3.78376], [3.28983, -0.408041, 13.654348], [8.165983, 6.145091, 13.655902], [4.888968, 1.747661, 13.654662], [4.319211, 5.589617, 13.657944], [6.511474, 3.986168, 13.980606], [5.164976, -0.133194, 11.782135], [7.358494, -1.723139, 11.821846], [4.070907, 7.495205, 11.82169], [6.269948, 5.820713, 11.828331], [3.009945, 1.48998, 11.822493], [4.369683, 5.593766, 9.890314], [6.529615, 3.949827, 9.880104], [3.252494, -0.419694, 9.883267], [8.174239, 6.105352, 9.883946], [4.887558, 1.783438, 9.882655], [6.271275, 5.853246, 7.949023], [8.420791, 4.212161, 7.94485], [5.170935, -0.121709, 7.98574], [7.352213, -1.754574, 7.948531], [4.074565, 7.49501, 7.951048], [8.169674, 6.150849, 6.113196], [4.893477, 1.754077, 6.118065], [4.329916, 5.593173, 6.119718], [6.52588, 3.956625, 5.824447], [3.291018, -0.409259, 6.119244]]}}], "run_times": ["r²SCAN equation of state in the DFT code (1 atoms): 7 s on 16 vCPUs (AMD EPYC).", "vibrations with the learned potential PET-OMat (108 atoms): 88 s on 16 vCPUs (AMD EPYC).", "search for sites, and vibrations, with the learned potential PET-OMat, 4 runs (88 to 108 atoms): 100 to 235 s each on 16 vCPUs (AMD EPYC).", "r²SCAN relaxation, 14 runs (88 to 108 atoms): 32 to 871 s each on 16 vCPUs (AMD EPYC, Intel Xeon).", "search for the boundary's structure with the learned potential PET-OMat, 3 runs (88 to 100 atoms): 63 to 69 s each on 16 vCPUs (AMD EPYC)."]}